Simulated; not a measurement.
{"material": "Pd in Mo at 900 K", "family": "solutes at the grain boundaries of liners, plugs and other chip metals", "design": {"metal": "Mo", "solute": "Pd", "kelvin": 900}, "subject": "A solute's segregation to high-angle grain boundaries of a metal", "method": "The DFT code: r²SCAN with PAW at 420 eV and Gaussian smearing of 0.2 eV, extrapolated to none, with spin where the host is Co, and a starting spin on solutes that may keep one. One solute lies in a crystal of 96 to 128 atoms, or at one of three high-angle boundaries in a periodic bicrystal of 80 to 112. The learned potential PET-OMat (or PET-MAD, for Ti, and for O and F in Co, Mo and W) picks up to four sites at each, and DFT relaxes them. The boundaries' widths, the harmonic vibrations and the thermal expansion come from such a potential. White and Coghlan's isotherm combines the sites. Each energy is corrected, from DFT's stress, for the strain that the cell would release if the grain could swell or the boundary widen. The boundary's stiffness is the potential's.", "check_against_measurements": {"summary": "No usable free energy of one solute was found measured in any of these metals, so the checks are on others. On fourteen pairs in Cu, Ni, Al, Pt and Nb, the change between two solutes was 0.28 eV off, against 0.46 for predicting no change, and on ten in Fe it was 0.55 against 0.35, mostly since P and S were 1.1 and 0.7 eV too strong, with nearly every large change in the right direction. The measured values were about 0.6 of ours, so the error grows with the strength. Four pairs in hcp metals were checked, which is too few for a verdict. Ca and Y in Mg (−0.37 and −0.25 eV) were near the −0.32 and −0.27 that we derived from single boundaries' profiles (Mouhib 2024, whose own value from the peak is about −0.16, and Robson 2016). Co and Cr in Zr were too strong by 1.2 and 0.5 eV, against tracer diffusion's −0.07 and 0 (Corvalán Moya 2007), and the cause is unchecked. In an as-grown Ru film, which needn't be at equilibrium, one impurity that segregates in our calculation wasn't enriched at the boundaries (Wang and co-workers). Nothing checks the deepest site or the added volume, and the clean boundaries' energies, which the reports print, failed a check against hot metals, by threefold in W and Mo.", "properties": {"free energy of segregation to the boundaries": {"bar": "unchecked", "least_change_taken_as_resolved": "0.7 eV"}}, "failed": {"a clean boundary's energy": "an error in a change of 0.60 in the logarithm, against a bar of 0.30 and 0.50 for predicting no change"}}, "limits": "Three ordered boundaries stand for a polycrystal's. The sites fill independently, so solutes neither attract nor repel one another, beyond their own images 5 to 10 Å away. Whether the solute would dissolve or precipitate isn't tested. A site is set aside if the boundary rebuilds around it and stays so without the solute. In the small cell one grain can slide about 1 Å towards a solute. Such sites are kept, and their number is rough. A solute with no preference comes out near −0.05 eV, since the sites that are counted can make several monolayers. The boundaries in Ti, hcp Co and Au include twins or other boundaries of low energy, since some that are more general rebuild in the potential. r²SCAN in the DFT code gives hcp Co a fault of −75 mJ/m², against a measured 27 (Korner 1983), and magnetises Pd, which is held nonmagnetic here. The causes are unchecked. A solute with spin starts from one state in each cell, and no lower one is sought. In test cells of non-magnetic metals, of which only Cu's had a grain boundary, other starts lowered none by more than 0.13 eV, except Co in Au (0.7 eV). At the twist boundaries of Ti and hcp Co, the k-mesh lacks some of the cell's symmetry along its long axis, which the DFT code may warn of. The effect wasn't measured.", "values": [{"property": "volume that one dissolved atom adds", "value": -0.626, "unit": "Å³"}, {"property": "free energy of segregation to the boundaries", "value": -1.103, "unit": "eV"}, {"property": "segregation energy at the deepest site that was calculated", "value": -1.634, "unit": "eV"}], "free_energy_of_segregation_eV_by_kelvin": {"400": -1.277, "500": -1.243, "600": -1.208, "700": -1.172, "800": -1.136, "900": -1.103}, "report": "Mo is bcc here, with a = 3.151 Å and a bulk modulus of 271 GPa.\nIn the grain, Pd (in place of one Mo, 14 neighbours at 2.78–3.10 Å and the next at 4.46) changes the volume by -0.63 Å³, or -4% of one Mo atom's. The learned potential PET-OMat relaxed that cell, and r²SCAN relaxed it further.\nThe energy to move one Pd from the grain to each site, without vibrations, so that a negative one attracts it. The learned potential PET-OMat picked and first relaxed these sites, and r²SCAN in the DFT code relaxed them further wherever its forces asked for that. A site's number names a place in that clean boundary, and is the same for every solute in this metal. Its count can take in other sites that are nearly alike.\n  Σ3(111) tilt, clean 2.05 J/m² at 0 K:\n    -1.30 eV, counted as 5.8 sites/nm² (in place of one Mo, 0.0 Å from site 3, 14 neighbours at 2.80–3.27 Å and the next at 4.44)\n    -1.13 eV, counted as 11.6 sites/nm² (in place of one Mo, 0.2 Å from site 1, with like sites only 2.45 Å apart, 11 neighbours at 2.49–3.02 Å and the next at 4.06)\n    -0.66 eV, counted as 11.6 sites/nm² (in place of one Mo, 0.4 Å from site 2, 3 neighbours at 2.62–2.66 Å and the next at 2.90)\n    -0.55 eV, counted as 5.8 sites/nm² (interstitial, 11 neighbours at 2.37–2.91 Å and the next at 3.88)\n  Σ5(310) tilt, clean 1.83 J/m² at 0 K:\n    -0.83 eV, counted as 6.4 sites/nm² (in place of one Mo, 0.3 Å from site 1, 14 neighbours at 2.61–3.39 Å and the next at 4.00)\n    -0.83 eV, counted as 12.7 sites/nm² (in place of one Mo, 0.1 Å from site 2, with like sites only 2.54 Å apart, 13 neighbours at 2.56–3.44 Å and the next at 4.03)\n    -0.58 eV, counted as 12.7 sites/nm² (in place of one Mo, 0.1 Å from site 3, 13 neighbours at 2.67–3.20 Å and the next at 4.08)\n  Σ5(210) tilt, clean 2.24 J/m² at 0 K:\n    -1.63 eV, counted as 4.5 sites/nm² (in place of one Mo, 0.2 Å from site 1, 12 neighbours at 2.56–3.16 Å and the next at 4.17)\n    -1.49 eV, counted as 4.5 sites/nm² (in place of one Mo, 0.2 Å from site 4, 12 neighbours at 2.54–3.25 Å and the next at 3.89)\n    -1.44 eV, counted as 4.5 sites/nm² (in place of one Mo, 0.2 Å from site 3, 12 neighbours at 2.55–3.31 Å and the next at 3.83)\nTo the three boundaries together, at 900 K and a quarter of a monolayer, the free energy of segregation is -1.10 eV. It would be -1.35 without the vibrations and thermal expansion, which are the learned potential's, on the structures that it relaxed.", "cells": [{"cell": "clean grain", "k_mesh": [6, 6, 6], "energy_eV": -635852.1504372944, "stress_GPa": [[0.0661, 0.0, -0.0], [0.0, 0.0661, 0.0], [-0.0, 0.0, 0.0661]], "total_site_moment_bohr_magnetons": 0.0, "start_made_by": "the ideal lattice", "start_angstrom": {"symbols": ["Mo", "Mo", "Mo", "Mo", "Mo", "Mo", "Mo", "Mo", "Mo", "Mo", "Mo", "Mo", "Mo", "Mo", "Mo", "Mo", "Mo", "Mo", "Mo", "Mo", "Mo", "Mo", "Mo", "Mo", "Mo", "Mo", "Mo", "Mo", "Mo", "Mo", "Mo", "Mo", "Mo", "Mo", "Mo", "Mo", "Mo", "Mo", "Mo", "Mo", "Mo", "Mo", "Mo", "Mo", "Mo", "Mo", "Mo", "Mo", "Mo", "Mo", "Mo", "Mo", "Mo", "Mo", "Mo", "Mo", "Mo", "Mo", "Mo", "Mo", "Mo", "Mo", "Mo", "Mo", "Mo", "Mo", "Mo", "Mo", "Mo", "Mo", "Mo", "Mo", "Mo", "Mo", "Mo", "Mo", "Mo", "Mo", "Mo", "Mo", "Mo", "Mo", "Mo", "Mo", "Mo", "Mo", "Mo", "Mo", "Mo", "Mo", "Mo", "Mo", "Mo", "Mo", "Mo", "Mo", "Mo", "Mo", "Mo", "Mo", "Mo", "Mo", "Mo", "Mo", "Mo", "Mo", "Mo", "Mo", "Mo", "Mo", "Mo", "Mo", "Mo", "Mo", "Mo", "Mo", "Mo", "Mo", "Mo", "Mo", "Mo", "Mo", "Mo", "Mo", "Mo", "Mo", "Mo", "Mo"], "cell": [[12.6044, 0.0, 0.0], [0.0, 12.6044, 0.0], [0.0, 0.0, 12.6044]], "positions": [[0.0, 0.0, 0.0], [1.57555, 1.57555, 1.57555], [0.0, 0.0, 3.1511], [1.57555, 1.57555, 4.72665], [0.0, 0.0, 6.3022], [1.57555, 1.57555, 7.87775], [0.0, 0.0, 9.4533], [1.57555, 1.57555, 11.02885], [0.0, 3.1511, 0.0], [1.57555, 4.72665, 1.57555], [0.0, 3.1511, 3.1511], [1.57555, 4.72665, 4.72665], [0.0, 3.1511, 6.3022], [1.57555, 4.72665, 7.87775], [0.0, 3.1511, 9.4533], [1.57555, 4.72665, 11.02885], [0.0, 6.3022, 0.0], [1.57555, 7.87775, 1.57555], [0.0, 6.3022, 3.1511], [1.57555, 7.87775, 4.72665], [0.0, 6.3022, 6.3022], [1.57555, 7.87775, 7.87775], [0.0, 6.3022, 9.4533], [1.57555, 7.87775, 11.02885], [0.0, 9.4533, 0.0], [1.57555, 11.02885, 1.57555], [0.0, 9.4533, 3.1511], [1.57555, 11.02885, 4.72665], [0.0, 9.4533, 6.3022], [1.57555, 11.02885, 7.87775], [0.0, 9.4533, 9.4533], [1.57555, 11.02885, 11.02885], [3.1511, 0.0, 0.0], [4.72665, 1.57555, 1.57555], [3.1511, 0.0, 3.1511], [4.72665, 1.57555, 4.72665], [3.1511, 0.0, 6.3022], [4.72665, 1.57555, 7.87775], [3.1511, 0.0, 9.4533], [4.72665, 1.57555, 11.02885], [3.1511, 3.1511, 0.0], [4.72665, 4.72665, 1.57555], [3.1511, 3.1511, 3.1511], [4.72665, 4.72665, 4.72665], [3.1511, 3.1511, 6.3022], [4.72665, 4.72665, 7.87775], [3.1511, 3.1511, 9.4533], [4.72665, 4.72665, 11.02885], [3.1511, 6.3022, 0.0], [4.72665, 7.87775, 1.57555], [3.1511, 6.3022, 3.1511], [4.72665, 7.87775, 4.72665], [3.1511, 6.3022, 6.3022], [4.72665, 7.87775, 7.87775], [3.1511, 6.3022, 9.4533], [4.72665, 7.87775, 11.02885], [3.1511, 9.4533, 0.0], [4.72665, 11.02885, 1.57555], [3.1511, 9.4533, 3.1511], [4.72665, 11.02885, 4.72665], [3.1511, 9.4533, 6.3022], [4.72665, 11.02885, 7.87775], [3.1511, 9.4533, 9.4533], [4.72665, 11.02885, 11.02885], [6.3022, 0.0, 0.0], [7.87775, 1.57555, 1.57555], [6.3022, 0.0, 3.1511], [7.87775, 1.57555, 4.72665], [6.3022, 0.0, 6.3022], [7.87775, 1.57555, 7.87775], [6.3022, 0.0, 9.4533], [7.87775, 1.57555, 11.02885], [6.3022, 3.1511, 0.0], [7.87775, 4.72665, 1.57555], [6.3022, 3.1511, 3.1511], [7.87775, 4.72665, 4.72665], [6.3022, 3.1511, 6.3022], [7.87775, 4.72665, 7.87775], [6.3022, 3.1511, 9.4533], [7.87775, 4.72665, 11.02885], [6.3022, 6.3022, 0.0], [7.87775, 7.87775, 1.57555], [6.3022, 6.3022, 3.1511], [7.87775, 7.87775, 4.72665], [6.3022, 6.3022, 6.3022], [7.87775, 7.87775, 7.87775], [6.3022, 6.3022, 9.4533], [7.87775, 7.87775, 11.02885], [6.3022, 9.4533, 0.0], [7.87775, 11.02885, 1.57555], [6.3022, 9.4533, 3.1511], [7.87775, 11.02885, 4.72665], [6.3022, 9.4533, 6.3022], [7.87775, 11.02885, 7.87775], [6.3022, 9.4533, 9.4533], [7.87775, 11.02885, 11.02885], [9.4533, 0.0, 0.0], [11.02885, 1.57555, 1.57555], [9.4533, 0.0, 3.1511], [11.02885, 1.57555, 4.72665], [9.4533, 0.0, 6.3022], [11.02885, 1.57555, 7.87775], [9.4533, 0.0, 9.4533], [11.02885, 1.57555, 11.02885], [9.4533, 3.1511, 0.0], [11.02885, 4.72665, 1.57555], [9.4533, 3.1511, 3.1511], [11.02885, 4.72665, 4.72665], [9.4533, 3.1511, 6.3022], [11.02885, 4.72665, 7.87775], [9.4533, 3.1511, 9.4533], [11.02885, 4.72665, 11.02885], [9.4533, 6.3022, 0.0], [11.02885, 7.87775, 1.57555], [9.4533, 6.3022, 3.1511], [11.02885, 7.87775, 4.72665], [9.4533, 6.3022, 6.3022], [11.02885, 7.87775, 7.87775], [9.4533, 6.3022, 9.4533], [11.02885, 7.87775, 11.02885], [9.4533, 9.4533, 0.0], [11.02885, 11.02885, 1.57555], [9.4533, 9.4533, 3.1511], [11.02885, 11.02885, 4.72665], [9.4533, 9.4533, 6.3022], [11.02885, 11.02885, 7.87775], [9.4533, 9.4533, 9.4533], [11.02885, 11.02885, 11.02885]]}, "relaxed_by_dft_angstrom": {"symbols": ["Mo", "Mo", "Mo", "Mo", "Mo", "Mo", "Mo", "Mo", "Mo", "Mo", "Mo", "Mo", "Mo", "Mo", "Mo", "Mo", "Mo", "Mo", "Mo", "Mo", "Mo", "Mo", "Mo", "Mo", "Mo", "Mo", "Mo", "Mo", "Mo", "Mo", "Mo", "Mo", "Mo", "Mo", "Mo", "Mo", "Mo", "Mo", "Mo", "Mo", "Mo", "Mo", "Mo", "Mo", "Mo", "Mo", "Mo", "Mo", "Mo", "Mo", "Mo", "Mo", "Mo", "Mo", "Mo", "Mo", "Mo", "Mo", "Mo", "Mo", "Mo", "Mo", "Mo", "Mo", "Mo", "Mo", "Mo", "Mo", "Mo", "Mo", "Mo", "Mo", "Mo", "Mo", "Mo", "Mo", "Mo", "Mo", "Mo", "Mo", "Mo", "Mo", "Mo", "Mo", "Mo", "Mo", "Mo", "Mo", "Mo", "Mo", "Mo", "Mo", "Mo", "Mo", "Mo", "Mo", "Mo", "Mo", "Mo", "Mo", "Mo", "Mo", "Mo", "Mo", "Mo", "Mo", "Mo", "Mo", "Mo", "Mo", "Mo", "Mo", "Mo", "Mo", "Mo", "Mo", "Mo", "Mo", "Mo", "Mo", "Mo", "Mo", "Mo", "Mo", "Mo", "Mo", "Mo", "Mo"], "cell": [[12.6044, 0.0, 0.0], [0.0, 12.6044, 0.0], [0.0, 0.0, 12.6044]], "positions": [[0.0, 0.0, 0.0], [1.57555, 1.57555, 1.57555], [0.0, 0.0, 3.1511], [1.57555, 1.57555, 4.72665], [0.0, 0.0, 6.3022], [1.57555, 1.57555, 7.87775], [0.0, 0.0, 9.4533], [1.57555, 1.57555, 11.02885], [0.0, 3.1511, 0.0], [1.57555, 4.72665, 1.57555], [0.0, 3.1511, 3.1511], [1.57555, 4.72665, 4.72665], [0.0, 3.1511, 6.3022], [1.57555, 4.72665, 7.87775], [0.0, 3.1511, 9.4533], [1.57555, 4.72665, 11.02885], [0.0, 6.3022, 0.0], [1.57555, 7.87775, 1.57555], [0.0, 6.3022, 3.1511], [1.57555, 7.87775, 4.72665], [0.0, 6.3022, 6.3022], [1.57555, 7.87775, 7.87775], [0.0, 6.3022, 9.4533], [1.57555, 7.87775, 11.02885], [0.0, 9.4533, 0.0], [1.57555, 11.02885, 1.57555], [0.0, 9.4533, 3.1511], [1.57555, 11.02885, 4.72665], [0.0, 9.4533, 6.3022], [1.57555, 11.02885, 7.87775], [0.0, 9.4533, 9.4533], [1.57555, 11.02885, 11.02885], [3.1511, 0.0, 0.0], [4.72665, 1.57555, 1.57555], [3.1511, 0.0, 3.1511], [4.72665, 1.57555, 4.72665], [3.1511, 0.0, 6.3022], [4.72665, 1.57555, 7.87775], [3.1511, 0.0, 9.4533], [4.72665, 1.57555, 11.02885], [3.1511, 3.1511, 0.0], [4.72665, 4.72665, 1.57555], [3.1511, 3.1511, 3.1511], [4.72665, 4.72665, 4.72665], [3.1511, 3.1511, 6.3022], [4.72665, 4.72665, 7.87775], [3.1511, 3.1511, 9.4533], [4.72665, 4.72665, 11.02885], [3.1511, 6.3022, 0.0], [4.72665, 7.87775, 1.57555], [3.1511, 6.3022, 3.1511], [4.72665, 7.87775, 4.72665], [3.1511, 6.3022, 6.3022], [4.72665, 7.87775, 7.87775], [3.1511, 6.3022, 9.4533], [4.72665, 7.87775, 11.02885], [3.1511, 9.4533, 0.0], [4.72665, 11.02885, 1.57555], [3.1511, 9.4533, 3.1511], [4.72665, 11.02885, 4.72665], [3.1511, 9.4533, 6.3022], [4.72665, 11.02885, 7.87775], [3.1511, 9.4533, 9.4533], [4.72665, 11.02885, 11.02885], [6.3022, 0.0, 0.0], [7.87775, 1.57555, 1.57555], [6.3022, 0.0, 3.1511], [7.87775, 1.57555, 4.72665], [6.3022, 0.0, 6.3022], [7.87775, 1.57555, 7.87775], [6.3022, 0.0, 9.4533], [7.87775, 1.57555, 11.02885], [6.3022, 3.1511, 0.0], [7.87775, 4.72665, 1.57555], [6.3022, 3.1511, 3.1511], [7.87775, 4.72665, 4.72665], [6.3022, 3.1511, 6.3022], [7.87775, 4.72665, 7.87775], [6.3022, 3.1511, 9.4533], [7.87775, 4.72665, 11.02885], [6.3022, 6.3022, 0.0], [7.87775, 7.87775, 1.57555], [6.3022, 6.3022, 3.1511], [7.87775, 7.87775, 4.72665], [6.3022, 6.3022, 6.3022], [7.87775, 7.87775, 7.87775], [6.3022, 6.3022, 9.4533], [7.87775, 7.87775, 11.02885], [6.3022, 9.4533, 0.0], [7.87775, 11.02885, 1.57555], [6.3022, 9.4533, 3.1511], [7.87775, 11.02885, 4.72665], [6.3022, 9.4533, 6.3022], [7.87775, 11.02885, 7.87775], [6.3022, 9.4533, 9.4533], [7.87775, 11.02885, 11.02885], [9.4533, 0.0, 0.0], [11.02885, 1.57555, 1.57555], [9.4533, 0.0, 3.1511], [11.02885, 1.57555, 4.72665], [9.4533, 0.0, 6.3022], [11.02885, 1.57555, 7.87775], [9.4533, 0.0, 9.4533], [11.02885, 1.57555, 11.02885], [9.4533, 3.1511, 0.0], [11.02885, 4.72665, 1.57555], [9.4533, 3.1511, 3.1511], [11.02885, 4.72665, 4.72665], [9.4533, 3.1511, 6.3022], [11.02885, 4.72665, 7.87775], [9.4533, 3.1511, 9.4533], [11.02885, 4.72665, 11.02885], [9.4533, 6.3022, 0.0], [11.02885, 7.87775, 1.57555], [9.4533, 6.3022, 3.1511], [11.02885, 7.87775, 4.72665], [9.4533, 6.3022, 6.3022], [11.02885, 7.87775, 7.87775], [9.4533, 6.3022, 9.4533], [11.02885, 7.87775, 11.02885], [9.4533, 9.4533, 0.0], [11.02885, 11.02885, 1.57555], [9.4533, 9.4533, 3.1511], [11.02885, 11.02885, 4.72665], [9.4533, 9.4533, 6.3022], [11.02885, 11.02885, 7.87775], [9.4533, 9.4533, 9.4533], [11.02885, 11.02885, 11.02885]]}}, {"cell": "grain with one Pd", "site": "in place of one Mo, 14 neighbours at 2.78–3.10 Å and the next at 4.46", "energy_from_the_grain_eV": 0.0, "k_mesh": [6, 6, 6], "energy_eV": -637869.3475091826, "stress_GPa": [[0.1508, -0.0, -0.0], [-0.0, 0.1508, -0.0], [-0.0, -0.0, 0.1508]], "total_site_moment_bohr_magnetons": 0.0, "start_made_by": "relaxation in the learned potential PET-OMat", "start_angstrom": {"symbols": ["Pd", "Mo", "Mo", "Mo", "Mo", "Mo", "Mo", "Mo", "Mo", "Mo", "Mo", "Mo", "Mo", "Mo", "Mo", "Mo", "Mo", "Mo", "Mo", "Mo", "Mo", "Mo", "Mo", "Mo", "Mo", "Mo", "Mo", "Mo", "Mo", "Mo", "Mo", "Mo", "Mo", "Mo", "Mo", "Mo", "Mo", "Mo", "Mo", "Mo", "Mo", "Mo", "Mo", "Mo", "Mo", "Mo", "Mo", "Mo", "Mo", "Mo", "Mo", "Mo", "Mo", "Mo", "Mo", "Mo", "Mo", "Mo", "Mo", "Mo", "Mo", "Mo", "Mo", "Mo", "Mo", "Mo", "Mo", "Mo", "Mo", "Mo", "Mo", "Mo", "Mo", "Mo", "Mo", "Mo", "Mo", "Mo", "Mo", "Mo", "Mo", "Mo", "Mo", "Mo", "Mo", "Mo", "Mo", "Mo", "Mo", "Mo", "Mo", "Mo", "Mo", "Mo", "Mo", "Mo", "Mo", "Mo", "Mo", "Mo", "Mo", "Mo", "Mo", "Mo", "Mo", "Mo", "Mo", "Mo", "Mo", "Mo", "Mo", "Mo", "Mo", "Mo", "Mo", "Mo", "Mo", "Mo", "Mo", "Mo", "Mo", "Mo", "Mo", "Mo", "Mo", "Mo", "Mo", "Mo"], "cell": [[12.6044, 0.0, 0.0], [0.0, 12.6044, 0.0], [0.0, 0.0, 12.6044]], "positions": [[0.000457, 0.001355, 0.004553], [1.60574, 1.606639, 1.609836], [0.000457, 0.001355, 3.115673], [1.574162, 1.57506, 4.732286], [0.000457, 0.001355, 6.306753], [1.574162, 1.57506, 7.88122], [0.000457, 0.001355, 9.497832], [1.60574, 1.606639, 11.00367], [0.000457, 3.112476, 0.004553], [1.574162, 4.729088, 1.578257], [0.000457, 3.152566, 3.155763], [1.57483, 4.727262, 4.730459], [0.000457, 3.149014, 6.306753], [1.57483, 4.727262, 7.883046], [0.000457, 3.152566, 9.457742], [1.574162, 4.729088, 11.035248], [0.000457, 6.303555, 0.004553], [1.574162, 7.878023, 1.578257], [0.000457, 6.303555, 3.152211], [1.57483, 7.879849, 4.730459], [0.000457, 6.303555, 6.306753], [1.57483, 7.879849, 7.883046], [0.000457, 6.303555, 9.461294], [1.574162, 7.878023, 11.035248], [0.000457, 9.494635, 0.004553], [1.60574, 11.000472, 1.609836], [0.000457, 9.454545, 3.155763], [1.574162, 11.032051, 4.732286], [0.000457, 9.458097, 6.306753], [1.574162, 11.032051, 7.88122], [0.000457, 9.454545, 9.457742], [1.60574, 11.000472, 11.00367], [3.111578, 0.001355, 0.004553], [4.72819, 1.57506, 1.578257], [3.151668, 0.001355, 3.155763], [4.726364, 1.575728, 4.730459], [3.148116, 0.001355, 6.306753], [4.726364, 1.575728, 7.883046], [3.151668, 0.001355, 9.457742], [4.72819, 1.57506, 11.035248], [3.151668, 3.152566, 0.004553], [4.726364, 4.727262, 1.578926], [3.158419, 3.159317, 3.162514], [4.726944, 4.727842, 4.73104], [3.150627, 3.151525, 6.306753], [4.726944, 4.727842, 7.882466], [3.158419, 3.159317, 9.450991], [4.726364, 4.727262, 11.03458], [3.148116, 6.303555, 0.004553], [4.726364, 7.879849, 1.578926], [3.150627, 6.303555, 3.154723], [4.726944, 7.879268, 4.73104], [3.15316, 6.303555, 6.306753], [4.726944, 7.879268, 7.882466], [3.150627, 6.303555, 9.458783], [4.726364, 7.879849, 11.03458], [3.151668, 9.454545, 0.004553], [4.72819, 11.032051, 1.578257], [3.158419, 9.447794, 3.162514], [4.726364, 11.031383, 4.730459], [3.150627, 9.455586, 6.306753], [4.726364, 11.031383, 7.883046], [3.158419, 9.447794, 9.450991], [4.72819, 11.032051, 11.035248], [6.302657, 0.001355, 0.004553], [7.877124, 1.57506, 1.578257], [6.302657, 0.001355, 3.152211], [7.878951, 1.575728, 4.730459], [6.302657, 0.001355, 6.306753], [7.878951, 1.575728, 7.883046], [6.302657, 0.001355, 9.461294], [7.877124, 1.57506, 11.035248], [6.302657, 3.149014, 0.004553], [7.878951, 4.727262, 1.578926], [6.302657, 3.151525, 3.154723], [7.87837, 4.727842, 4.73104], [6.302657, 3.154058, 6.306753], [7.87837, 4.727842, 7.882466], [6.302657, 3.151525, 9.458783], [7.878951, 4.727262, 11.03458], [6.302657, 6.303555, 0.004553], [7.878951, 7.879849, 1.578926], [6.302657, 6.303555, 3.157255], [7.87837, 7.879268, 4.73104], [6.302657, 6.303555, 6.306753], [7.87837, 7.879268, 7.882466], [6.302657, 6.303555, 9.45625], [7.878951, 7.879849, 11.03458], [6.302657, 9.458097, 0.004553], [7.877124, 11.032051, 1.578257], [6.302657, 9.455586, 3.154723], [7.878951, 11.031383, 4.730459], [6.302657, 9.453053, 6.306753], [7.878951, 11.031383, 7.883046], [6.302657, 9.455586, 9.458783], [7.877124, 11.032051, 11.035248], [9.493737, 0.001355, 0.004553], [10.999574, 1.606639, 1.609836], [9.453647, 0.001355, 3.155763], [11.031153, 1.57506, 4.732286], [9.457199, 0.001355, 6.306753], [11.031153, 1.57506, 7.88122], [9.453647, 0.001355, 9.457742], [10.999574, 1.606639, 11.00367], [9.453647, 3.152566, 0.004553], [11.031153, 4.729088, 1.578257], [9.446896, 3.159317, 3.162514], [11.030485, 4.727262, 4.730459], [9.454687, 3.151525, 6.306753], [11.030485, 4.727262, 7.883046], [9.446896, 3.159317, 9.450991], [11.031153, 4.729088, 11.035248], [9.457199, 6.303555, 0.004553], [11.031153, 7.878023, 1.578257], [9.454687, 6.303555, 3.154723], [11.030485, 7.879849, 4.730459], [9.452155, 6.303555, 6.306753], [11.030485, 7.879849, 7.883046], [9.454687, 6.303555, 9.458783], [11.031153, 7.878023, 11.035248], [9.453647, 9.454545, 0.004553], [10.999574, 11.000472, 1.609836], [9.446896, 9.447794, 3.162514], [11.031153, 11.032051, 4.732286], [9.454687, 9.455586, 6.306753], [11.031153, 11.032051, 7.88122], [9.446896, 9.447794, 9.450991], [10.999574, 11.000472, 11.00367]]}, "relaxed_by_dft_angstrom": {"symbols": ["Pd", "Mo", "Mo", "Mo", "Mo", "Mo", "Mo", "Mo", "Mo", "Mo", "Mo", "Mo", "Mo", "Mo", "Mo", "Mo", "Mo", "Mo", "Mo", "Mo", "Mo", "Mo", "Mo", "Mo", "Mo", "Mo", "Mo", "Mo", "Mo", "Mo", "Mo", "Mo", "Mo", "Mo", "Mo", "Mo", "Mo", "Mo", "Mo", "Mo", "Mo", "Mo", "Mo", "Mo", "Mo", "Mo", "Mo", "Mo", "Mo", "Mo", "Mo", "Mo", "Mo", "Mo", "Mo", "Mo", "Mo", "Mo", "Mo", "Mo", "Mo", "Mo", "Mo", "Mo", "Mo", "Mo", "Mo", "Mo", "Mo", "Mo", "Mo", "Mo", "Mo", "Mo", "Mo", "Mo", "Mo", "Mo", "Mo", "Mo", "Mo", "Mo", "Mo", "Mo", "Mo", "Mo", "Mo", "Mo", "Mo", "Mo", "Mo", "Mo", "Mo", "Mo", "Mo", "Mo", "Mo", "Mo", "Mo", "Mo", "Mo", "Mo", "Mo", "Mo", "Mo", "Mo", "Mo", "Mo", "Mo", "Mo", "Mo", "Mo", "Mo", "Mo", "Mo", "Mo", "Mo", "Mo", "Mo", "Mo", "Mo", "Mo", "Mo", "Mo", "Mo", "Mo", "Mo", "Mo"], "cell": [[12.6044, 0.0, 0.0], [0.0, 12.6044, 0.0], [0.0, 0.0, 12.6044]], "positions": [[0.000457, 0.001355, 0.004553], [1.604038, 1.604936, 1.608133], [0.000457, 0.001355, 3.105301], [1.574495, 1.575393, 4.733934], [0.000457, 0.001355, 6.306753], [1.574495, 1.575393, 7.879571], [0.000457, 0.001355, 9.508205], [1.604038, 1.604936, 11.005372], [0.000457, 3.102103, 0.004553], [1.574495, 4.730737, 1.57859], [0.000457, 3.153608, 3.156806], [1.57487, 4.726714, 4.729911], [0.000457, 3.151657, 6.306753], [1.57487, 4.726714, 7.883594], [0.000457, 3.153608, 9.4567], [1.574495, 4.730737, 11.034915], [0.000457, 6.303555, 0.004553], [1.574495, 7.876374, 1.57859], [0.000457, 6.303555, 3.154855], [1.57487, 7.880397, 4.729911], [0.000457, 6.303555, 6.306753], [1.57487, 7.880397, 7.883594], [0.000457, 6.303555, 9.458651], [1.574495, 7.876374, 11.034915], [0.000457, 9.505008, 0.004553], [1.604038, 11.002175, 1.608133], [0.000457, 9.453503, 3.156806], [1.574495, 11.031718, 4.733934], [0.000457, 9.455453, 6.306753], [1.574495, 11.031718, 7.879571], [0.000457, 9.453503, 9.4567], [1.604038, 11.002175, 11.005372], [3.101205, 0.001355, 0.004553], [4.729839, 1.575393, 1.57859], [3.15271, 0.001355, 3.156806], [4.725816, 1.575768, 4.729911], [3.150759, 0.001355, 6.306753], [4.725816, 1.575768, 7.883594], [3.15271, 0.001355, 9.4567], [4.729839, 1.575393, 11.034915], [3.15271, 3.153608, 0.004553], [4.725816, 4.726714, 1.578966], [3.157276, 3.158174, 3.161371], [4.726483, 4.727381, 4.730578], [3.151182, 3.15208, 6.306753], [4.726483, 4.727381, 7.882927], [3.157276, 3.158174, 9.452134], [4.725816, 4.726714, 11.03454], [3.150759, 6.303555, 0.004553], [4.725816, 7.880397, 1.578966], [3.151182, 6.303555, 3.155278], [4.726483, 7.87973, 4.730578], [3.156034, 6.303555, 6.306753], [4.726483, 7.87973, 7.882927], [3.151182, 6.303555, 9.458228], [4.725816, 7.880397, 11.03454], [3.15271, 9.453503, 0.004553], [4.729839, 11.031718, 1.57859], [3.157276, 9.448937, 3.161371], [4.725816, 11.031342, 4.729911], [3.151182, 9.45503, 6.306753], [4.725816, 11.031342, 7.883594], [3.157276, 9.448937, 9.452134], [4.729839, 11.031718, 11.034915], [6.302657, 0.001355, 0.004553], [7.875476, 1.575393, 1.57859], [6.302657, 0.001355, 3.154855], [7.879499, 1.575768, 4.729911], [6.302657, 0.001355, 6.306753], [7.879499, 1.575768, 7.883594], [6.302657, 0.001355, 9.458651], [7.875476, 1.575393, 11.034915], [6.302657, 3.151657, 0.004553], [7.879499, 4.726714, 1.578966], [6.302657, 3.15208, 3.155278], [7.878832, 4.727381, 4.730578], [6.302657, 3.156932, 6.306753], [7.878832, 4.727381, 7.882927], [6.302657, 3.15208, 9.458228], [7.879499, 4.726714, 11.03454], [6.302657, 6.303555, 0.004553], [7.879499, 7.880397, 1.578966], [6.302657, 6.303555, 3.16013], [7.878832, 7.87973, 4.730578], [6.302657, 6.303555, 6.306753], [7.878832, 7.87973, 7.882927], [6.302657, 6.303555, 9.453376], [7.879499, 7.880397, 11.03454], [6.302657, 9.455453, 0.004553], [7.875476, 11.031718, 1.57859], [6.302657, 9.45503, 3.155278], [7.879499, 11.031342, 4.729911], [6.302657, 9.450179, 6.306753], [7.879499, 11.031342, 7.883594], [6.302657, 9.45503, 9.458228], [7.875476, 11.031718, 11.034915], [9.50411, 0.001355, 0.004553], [11.001277, 1.604936, 1.608133], [9.452604, 0.001355, 3.156806], [11.03082, 1.575393, 4.733934], [9.454555, 0.001355, 6.306753], [11.03082, 1.575393, 7.879571], [9.452604, 0.001355, 9.4567], [11.001277, 1.604936, 11.005372], [9.452604, 3.153608, 0.004553], [11.03082, 4.730737, 1.57859], [9.448039, 3.158174, 3.161371], [11.030444, 4.726714, 4.729911], [9.454132, 3.15208, 6.306753], [11.030444, 4.726714, 7.883594], [9.448039, 3.158174, 9.452134], [11.03082, 4.730737, 11.034915], [9.454555, 6.303555, 0.004553], [11.03082, 7.876374, 1.57859], [9.454132, 6.303555, 3.155278], [11.030444, 7.880397, 4.729911], [9.44928, 6.303555, 6.306753], [11.030444, 7.880397, 7.883594], [9.454132, 6.303555, 9.458228], [11.03082, 7.876374, 11.034915], [9.452604, 9.453503, 0.004553], [11.001277, 11.002175, 1.608133], [9.448039, 9.448937, 3.161371], [11.03082, 11.031718, 4.733934], [9.454132, 9.45503, 6.306753], [11.03082, 11.031718, 7.879571], [9.448039, 9.448937, 9.452134], [11.001277, 11.002175, 11.005372]]}}, {"cell": "clean Σ3(111) tilt boundary", "k_mesh": [5, 5, 2], "energy_eV": -476871.49597638065, "stress_GPa": [[2.1327, -0.0106, -0.0031], [-0.0106, 2.119, -0.0477], [-0.0031, -0.0477, 0.9486]], "total_site_moment_bohr_magnetons": 0.0, "start_made_by": "relaxation in the learned potential PET-OMat", "start_angstrom": {"symbols": ["Mo", "Mo", "Mo", "Mo", "Mo", "Mo", "Mo", "Mo", "Mo", "Mo", "Mo", "Mo", "Mo", "Mo", "Mo", "Mo", "Mo", "Mo", "Mo", "Mo", "Mo", "Mo", "Mo", "Mo", "Mo", "Mo", "Mo", "Mo", "Mo", "Mo", "Mo", "Mo", "Mo", "Mo", "Mo", "Mo", "Mo", "Mo", "Mo", "Mo", "Mo", "Mo", "Mo", "Mo", "Mo", "Mo", "Mo", "Mo", "Mo", "Mo", "Mo", "Mo", "Mo", "Mo", "Mo", "Mo", "Mo", "Mo", "Mo", "Mo", "Mo", "Mo", "Mo", "Mo", "Mo", "Mo", "Mo", "Mo", "Mo", "Mo", "Mo", "Mo", "Mo", "Mo", "Mo", "Mo", "Mo", "Mo", "Mo", "Mo", "Mo", "Mo", "Mo", "Mo", "Mo", "Mo", "Mo", "Mo", "Mo", "Mo", "Mo", "Mo", "Mo", "Mo", "Mo", "Mo"], "cell": [[8.912657, 0.0, 0.0], [4.456328, 7.718587, 0.0], [-1.931076, 0.771859, 22.430559]], "positions": [[-0.902626, 1.562331, 17.290466], [1.399694, 2.72393, 18.512611], [3.628939, 4.012371, 19.229863], [-0.82497, 1.433999, 20.139424], [1.400977, 2.724007, 21.103054], [3.631038, 4.007791, 21.969558], [1.105023, 0.664023, 0.485486], [3.335085, 1.947806, 1.35199], [5.561031, 3.237814, 2.315621], [1.107122, 0.659443, 3.225182], [3.336367, 1.947883, 3.942433], [5.638687, 3.109482, 5.164578], [1.254547, 2.976905, 16.066221], [5.712955, 8.122096, 15.34456], [3.481143, 1.694458, 14.435229], [1.254851, 2.977047, 13.47698], [5.709964, 8.125701, 12.613772], [3.482292, 1.692371, 11.679407], [1.25377, 2.979443, 10.775637], [1.254262, 0.405406, 9.841272], [3.48121, 1.694767, 8.978065], [1.254918, 2.977355, 8.019815], [1.25127, 0.409011, 7.110484], [3.481514, 1.694908, 6.388823], [1.325538, 5.421625, 17.290466], [3.627858, 6.583223, 18.512611], [5.857103, 7.871664, 19.229863], [1.403195, 5.293293, 20.139424], [3.629141, 6.5833, 21.103054], [5.859202, 7.867084, 21.969558], [3.333187, 4.523316, 0.485486], [5.563249, 5.8071, 1.35199], [7.789195, 7.097108, 2.315621], [3.335286, 4.518736, 3.225182], [5.564531, 5.807177, 3.942433], [7.866851, 6.968776, 5.164578], [3.482712, 6.836199, 16.066221], [3.484791, 4.262803, 15.34456], [5.709307, 5.553752, 14.435229], [3.483015, 6.83634, 13.47698], [3.4818, 4.266408, 12.613772], [5.710456, 5.551664, 11.679407], [3.481934, 6.838736, 10.775637], [3.482426, 4.264699, 9.841272], [5.709375, 5.55406, 8.978065], [3.483082, 6.836649, 8.019815], [3.479435, 4.268304, 7.110484], [5.709678, 5.554202, 6.388823], [3.553702, 1.562331, 17.290466], [5.856023, 2.72393, 18.512611], [8.085267, 4.012371, 19.229863], [3.631359, 1.433999, 20.139424], [5.857305, 2.724007, 21.103054], [8.087367, 4.007791, 21.969558], [5.561351, 0.664023, 0.485486], [7.791413, 1.947806, 1.35199], [10.017359, 3.237814, 2.315621], [5.56345, 0.659443, 3.225182], [7.792695, 1.947883, 3.942433], [10.095016, 3.109482, 5.164578], [5.710876, 2.976905, 16.066221], [10.169283, 8.122096, 15.34456], [7.937472, 1.694458, 14.435229], [5.711179, 2.977047, 13.47698], [10.166292, 8.125701, 12.613772], [7.93862, 1.692371, 11.679407], [5.710098, 2.979443, 10.775637], [5.71059, 0.405406, 9.841272], [7.937539, 1.694767, 8.978065], [5.711246, 2.977355, 8.019815], [5.707599, 0.409011, 7.110484], [7.937842, 1.694908, 6.388823], [5.781867, 5.421625, 17.290466], [8.084187, 6.583223, 18.512611], [10.313432, 7.871664, 19.229863], [5.859523, 5.293293, 20.139424], [8.085469, 6.5833, 21.103054], [10.315531, 7.867084, 21.969558], [7.789516, 4.523316, 0.485486], [10.019577, 5.8071, 1.35199], [12.245523, 7.097108, 2.315621], [7.791615, 4.518736, 3.225182], [10.020859, 5.807177, 3.942433], [12.32318, 6.968776, 5.164578], [7.93904, 6.836199, 16.066221], [7.941119, 4.262803, 15.34456], [10.165636, 5.553752, 14.435229], [7.939343, 6.83634, 13.47698], [7.938128, 4.266408, 12.613772], [10.166784, 5.551664, 11.679407], [7.938262, 6.838736, 10.775637], [7.938754, 4.264699, 9.841272], [10.165703, 5.55406, 8.978065], [7.93941, 6.836649, 8.019815], [7.935763, 4.268304, 7.110484], [10.166006, 5.554202, 6.388823]]}, "relaxed_by_dft_angstrom": {"symbols": ["Mo", "Mo", "Mo", "Mo", "Mo", "Mo", "Mo", "Mo", "Mo", "Mo", "Mo", "Mo", "Mo", "Mo", "Mo", "Mo", "Mo", "Mo", "Mo", "Mo", "Mo", "Mo", "Mo", "Mo", "Mo", "Mo", "Mo", "Mo", "Mo", "Mo", "Mo", "Mo", "Mo", "Mo", "Mo", "Mo", "Mo", "Mo", "Mo", "Mo", "Mo", "Mo", "Mo", "Mo", "Mo", "Mo", "Mo", "Mo", "Mo", "Mo", "Mo", "Mo", "Mo", "Mo", "Mo", "Mo", "Mo", "Mo", "Mo", "Mo", "Mo", "Mo", "Mo", "Mo", "Mo", "Mo", "Mo", "Mo", "Mo", "Mo", "Mo", "Mo", "Mo", "Mo", "Mo", "Mo", "Mo", "Mo", "Mo", "Mo", "Mo", "Mo", "Mo", "Mo", "Mo", "Mo", "Mo", "Mo", "Mo", "Mo", "Mo", "Mo", "Mo", "Mo", "Mo", "Mo"], "cell": [[8.912657, 0.0, 0.0], [4.456328, 7.718587, 0.0], [-1.931076, 0.771859, 22.430559]], "positions": [[-0.900266, 1.562659, 17.299248], [1.403379, 2.722577, 18.505559], [3.626514, 4.017454, 19.21225], [-0.82319, 1.432791, 20.157596], [1.39836, 2.728034, 21.085466], [3.630454, 4.008203, 21.99138], [1.105607, 0.66361, 0.463664], [3.337702, 1.943779, 1.369579], [5.559251, 3.239023, 2.297448], [1.109548, 0.654359, 3.242795], [3.332682, 1.949237, 3.949485], [5.636327, 3.109155, 5.155797], [1.253321, 2.978602, 16.075356], [5.714002, 8.118224, 15.353528], [3.479322, 1.69687, 14.428457], [1.25583, 2.973703, 13.498294], [5.709014, 8.126909, 12.601157], [3.481327, 1.693572, 11.690782], [1.254734, 2.978241, 10.764262], [1.255211, 0.404198, 9.853887], [3.480231, 1.69811, 8.95675], [1.256739, 2.974943, 8.026587], [1.250223, 0.412883, 7.101516], [3.48274, 1.693211, 6.379689], [1.327898, 5.421952, 17.299248], [3.631543, 6.58187, 18.505559], [5.854678, 7.876748, 19.21225], [1.404974, 5.292084, 20.157596], [3.626524, 6.587328, 21.085466], [5.858618, 7.867497, 21.99138], [3.333771, 4.522904, 0.463664], [5.565866, 5.803073, 1.369579], [7.787415, 7.098316, 2.297448], [3.337712, 4.513653, 3.242795], [5.560846, 5.80853, 3.949485], [7.864491, 6.968448, 5.155797], [3.481485, 6.837896, 16.075356], [3.485838, 4.258931, 15.353528], [5.707486, 5.556164, 14.428457], [3.483994, 6.832996, 13.498294], [3.48085, 4.267615, 12.601157], [5.709491, 5.552866, 11.690782], [3.482898, 6.837535, 10.764262], [3.483375, 4.263492, 9.853887], [5.708395, 5.557404, 8.95675], [3.484903, 6.834237, 8.026587], [3.478387, 4.272176, 7.101516], [5.710904, 5.552505, 6.379689], [3.556062, 1.562659, 17.299248], [5.859707, 2.722577, 18.505559], [8.082842, 4.017454, 19.21225], [3.633139, 1.432791, 20.157596], [5.854688, 2.728034, 21.085466], [8.086783, 4.008203, 21.99138], [5.561936, 0.66361, 0.463664], [7.79403, 1.943779, 1.369579], [10.01558, 3.239023, 2.297448], [5.565876, 0.654359, 3.242795], [7.789011, 1.949237, 3.949485], [10.092656, 3.109155, 5.155797], [5.70965, 2.978602, 16.075356], [10.17033, 8.118224, 15.353528], [7.935651, 1.69687, 14.428457], [5.712159, 2.973703, 13.498294], [10.165342, 8.126909, 12.601157], [7.937656, 1.693572, 11.690782], [5.711063, 2.978241, 10.764262], [5.71154, 0.404198, 9.853887], [7.936559, 1.69811, 8.95675], [5.713068, 2.974943, 8.026587], [5.706552, 0.412883, 7.101516], [7.939069, 1.693211, 6.379689], [5.784226, 5.421952, 17.299248], [8.087871, 6.58187, 18.505559], [10.311006, 7.876748, 19.21225], [5.861303, 5.292084, 20.157596], [8.082852, 6.587328, 21.085466], [10.314947, 7.867497, 21.99138], [7.7901, 4.522904, 0.463664], [10.022194, 5.803073, 1.369579], [12.243744, 7.098316, 2.297448], [7.79404, 4.513653, 3.242795], [10.017175, 5.80853, 3.949485], [12.32082, 6.968448, 5.155797], [7.937814, 6.837896, 16.075356], [7.942166, 4.258931, 15.353528], [10.163815, 5.556164, 14.428457], [7.940323, 6.832996, 13.498294], [7.937178, 4.267615, 12.601157], [10.16582, 5.552866, 11.690782], [7.939227, 6.837535, 10.764262], [7.939704, 4.263492, 9.853887], [10.164723, 5.557404, 8.95675], [7.941232, 6.834237, 8.026587], [7.934716, 4.272176, 7.101516], [10.167233, 5.552505, 6.379689]]}}, {"cell": "Σ3(111) tilt boundary with one Pd", "site": "in place of one Mo, 0.0 Å from site 3, 14 neighbours at 2.80–3.27 Å and the next at 4.44", "energy_from_the_grain_eV": -1.299, "k_mesh": [5, 5, 2], "energy_eV": -478889.99199246266, "stress_GPa": [[2.3486, 0.0006, 0.1865], [0.0006, 2.3323, -0.2947], [0.1865, -0.2947, 1.097]], "total_site_moment_bohr_magnetons": 0.0, "start_made_by": "relaxation in the learned potential PET-OMat", "start_angstrom": {"symbols": ["Mo", "Mo", "Mo", "Mo", "Mo", "Mo", "Mo", "Mo", "Mo", "Mo", "Mo", "Mo", "Mo", "Mo", "Mo", "Mo", "Mo", "Mo", "Mo", "Mo", "Mo", "Mo", "Mo", "Mo", "Mo", "Mo", "Mo", "Mo", "Mo", "Mo", "Mo", "Mo", "Mo", "Mo", "Mo", "Mo", "Mo", "Mo", "Mo", "Mo", "Mo", "Mo", "Mo", "Mo", "Mo", "Mo", "Mo", "Mo", "Pd", "Mo", "Mo", "Mo", "Mo", "Mo", "Mo", "Mo", "Mo", "Mo", "Mo", "Mo", "Mo", "Mo", "Mo", "Mo", "Mo", "Mo", "Mo", "Mo", "Mo", "Mo", "Mo", "Mo", "Mo", "Mo", "Mo", "Mo", "Mo", "Mo", "Mo", "Mo", "Mo", "Mo", "Mo", "Mo", "Mo", "Mo", "Mo", "Mo", "Mo", "Mo", "Mo", "Mo", "Mo", "Mo", "Mo", "Mo"], "cell": [[8.912657, 0.0, 0.0], [4.456328, 7.718587, 0.0], [-1.931076, 0.771859, 22.430559]], "positions": [[-0.89762, 1.566591, 17.307015], [1.375027, 2.743701, 18.546822], [3.634251, 4.014115, 19.173951], [-0.815766, 1.43011, 20.165877], [1.399818, 2.741927, 21.087056], [3.6385, 4.012221, 21.987079], [1.112874, 0.669672, 0.463583], [3.343573, 1.95444, 1.371716], [5.566434, 3.248607, 2.299939], [1.116272, 0.663613, 3.244893], [3.33921, 1.959884, 3.952805], [5.638309, 3.113426, 5.159802], [1.235007, 2.994808, 16.091892], [5.716638, 8.124983, 15.391821], [3.475635, 1.693174, 14.435647], [1.250994, 2.972264, 13.509867], [5.709268, 8.129218, 12.613787], [3.477822, 1.690048, 11.693506], [1.250064, 2.976296, 10.774773], [1.251455, 0.403055, 9.861894], [3.475718, 1.697163, 8.962746], [1.252157, 2.97379, 8.033179], [1.246203, 0.41258, 7.107661], [3.478301, 1.693093, 6.384445], [1.33049, 5.427244, 17.303648], [3.638316, 6.592446, 18.504588], [5.872592, 7.889847, 19.182177], [1.422806, 5.306649, 20.161795], [3.635684, 6.594315, 21.075567], [5.871918, 7.879467, 21.98786], [3.344293, 4.534782, 0.463324], [5.572596, 5.813263, 1.367369], [7.795243, 7.108509, 2.299623], [3.345232, 4.524192, 3.244095], [5.568033, 5.818713, 3.952122], [7.86615, 6.97159, 5.159778], [3.476608, 6.837108, 16.086718], [3.478599, 4.254928, 15.384039], [5.690697, 5.560327, 14.429585], [3.477163, 6.834815, 13.517746], [3.475505, 4.258746, 12.612436], [5.70159, 5.552976, 11.700348], [3.478662, 6.835592, 10.776768], [3.479134, 4.26073, 9.861896], [5.70329, 5.556273, 8.963249], [3.480559, 6.832827, 8.034804], [3.474318, 4.271728, 7.107335], [5.706087, 5.552887, 6.384043], [3.568285, 1.569297, 17.303368], [5.897359, 2.730917, 18.519571], [8.083181, 4.040542, 19.211865], [3.639874, 1.444922, 20.160314], [5.864106, 2.740406, 21.086168], [8.092502, 4.020191, 21.990889], [5.568104, 0.674868, 0.471141], [7.801411, 1.954369, 1.370178], [10.022398, 3.249326, 2.29976], [5.573186, 0.663894, 3.247184], [7.796428, 1.959951, 3.953396], [10.09416, 3.113239, 5.159357], [5.718802, 3.006126, 16.068268], [10.153439, 8.123507, 15.401788], [7.929603, 1.684778, 14.441422], [5.711024, 2.973627, 13.507568], [10.155929, 8.128398, 12.614885], [7.933297, 1.687492, 11.701713], [5.707415, 2.976504, 10.773711], [5.707186, 0.402699, 9.861541], [7.932465, 1.696111, 8.964512], [5.708819, 2.973877, 8.033624], [5.70263, 0.412553, 7.10799], [7.93425, 1.692922, 6.384609], [5.786609, 5.427587, 17.299071], [8.105268, 6.573569, 18.501282], [10.315217, 7.887165, 19.191159], [5.859589, 5.306445, 20.154571], [8.0897, 6.59736, 21.084522], [10.316287, 7.880192, 21.9894], [7.79403, 4.534897, 0.462485], [10.028858, 5.812622, 1.369484], [12.249908, 7.108767, 2.299605], [7.800584, 4.523905, 3.242907], [10.024097, 5.817933, 3.95365], [12.322737, 6.97197, 5.160243], [7.921088, 6.798333, 16.045344], [7.946829, 4.245432, 15.362187], [10.16806, 5.561386, 14.434519], [7.935802, 6.824842, 13.50612], [7.93415, 4.263188, 12.61058], [10.164952, 5.55295, 11.700728], [7.934864, 6.834646, 10.772181], [7.935747, 4.261289, 9.861503], [10.161347, 5.556024, 8.964046], [7.936694, 6.832717, 8.034219], [7.930663, 4.271618, 7.108606], [10.162578, 5.553104, 6.385]]}, "relaxed_by_dft_angstrom": {"symbols": ["Mo", "Mo", "Mo", "Mo", "Mo", "Mo", "Mo", "Mo", "Mo", "Mo", "Mo", "Mo", "Mo", "Mo", "Mo", "Mo", "Mo", "Mo", "Mo", "Mo", "Mo", "Mo", "Mo", "Mo", "Mo", "Mo", "Mo", "Mo", "Mo", "Mo", "Mo", "Mo", "Mo", "Mo", "Mo", "Mo", "Mo", "Mo", "Mo", "Mo", "Mo", "Mo", "Mo", "Mo", "Mo", "Mo", "Mo", "Mo", "Pd", "Mo", "Mo", "Mo", "Mo", "Mo", "Mo", "Mo", "Mo", "Mo", "Mo", "Mo", "Mo", "Mo", "Mo", "Mo", "Mo", "Mo", "Mo", "Mo", "Mo", "Mo", "Mo", "Mo", "Mo", "Mo", "Mo", "Mo", "Mo", "Mo", "Mo", "Mo", "Mo", "Mo", "Mo", "Mo", "Mo", "Mo", "Mo", "Mo", "Mo", "Mo", "Mo", "Mo", "Mo", "Mo", "Mo", "Mo"], "cell": [[8.912657, 0.0, 0.0], [4.456328, 7.718587, 0.0], [-1.931076, 0.771859, 22.430559]], "positions": [[-0.901256, 1.575263, 17.292013], [1.376545, 2.767214, 18.550867], [3.622785, 4.023373, 19.208226], [-0.826596, 1.438823, 20.155808], [1.391721, 2.751123, 21.095323], [3.632221, 4.018829, 21.988641], [1.107559, 0.675013, 0.472137], [3.336083, 1.96238, 1.373521], [5.563025, 3.250909, 2.305772], [1.11325, 0.665273, 3.247276], [3.335854, 1.962847, 3.955138], [5.635902, 3.114519, 5.159563], [1.226501, 2.971786, 16.084413], [5.735641, 8.108838, 15.383228], [3.481482, 1.685177, 14.433525], [1.25321, 2.967495, 13.506152], [5.717299, 8.120991, 12.613844], [3.481716, 1.684213, 11.68908], [1.250689, 2.973, 10.77326], [1.255413, 0.400004, 9.85763], [3.477075, 1.69444, 8.964664], [1.251798, 2.972608, 8.03175], [1.245337, 0.410704, 7.103259], [3.478691, 1.691564, 6.386011], [1.325076, 5.423402, 17.30167], [3.631254, 6.60076, 18.508459], [5.867206, 7.910071, 19.194134], [1.411968, 5.324906, 20.158726], [3.627289, 6.608231, 21.074557], [5.868052, 7.889802, 21.987979], [3.341067, 4.54577, 0.471088], [5.568492, 5.819807, 1.363933], [7.793868, 7.115118, 2.30554], [3.342956, 4.527657, 3.246938], [5.568115, 5.819384, 3.951923], [7.864221, 6.974408, 5.159258], [3.484716, 6.826801, 16.090587], [3.492512, 4.231717, 15.396125], [5.698242, 5.547551, 14.439039], [3.488552, 6.820827, 13.522618], [3.482341, 4.247685, 12.614247], [5.704972, 5.546858, 11.69265], [3.481267, 6.831658, 10.781874], [3.481323, 4.255292, 9.858166], [5.703129, 5.554134, 8.963206], [3.480762, 6.831218, 8.036888], [3.474109, 4.271441, 7.103395], [5.70565, 5.551693, 6.382892], [3.573161, 1.571093, 17.299951], [5.87745, 2.770676, 18.529084], [8.083103, 4.03896, 19.219423], [3.63276, 1.451585, 20.15923], [5.864541, 2.749982, 21.093373], [8.088039, 4.027427, 21.991891], [5.563665, 0.682339, 0.477179], [7.800594, 1.962374, 1.371751], [10.020328, 3.254636, 2.300909], [5.570372, 0.667614, 3.241733], [7.796212, 1.96334, 3.95459], [10.09214, 3.115867, 5.159962], [5.746309, 2.9674, 16.05724], [10.162553, 8.110715, 15.368952], [7.941073, 1.673269, 14.433445], [5.721983, 2.969764, 13.500114], [10.16039, 8.120413, 12.612103], [7.939632, 1.678734, 11.693412], [5.712313, 2.973423, 10.770807], [5.70718, 0.400073, 9.857968], [7.934043, 1.692433, 8.963354], [5.709886, 2.973329, 8.032541], [5.701924, 0.411054, 7.104515], [7.933819, 1.69013, 6.384478], [5.790256, 5.420014, 17.315205], [8.074819, 6.570077, 18.507022], [10.295706, 7.906051, 19.178851], [5.852879, 5.318772, 20.160794], [8.084166, 6.598325, 21.088305], [10.307851, 7.8909, 21.987106], [7.787119, 4.54495, 0.471928], [10.025154, 5.815252, 1.370341], [12.246823, 7.114646, 2.305553], [7.798524, 4.527411, 3.245796], [10.023005, 5.821489, 3.955121], [12.321609, 6.973487, 5.160366], [7.952559, 6.793522, 16.038775], [7.949707, 4.245125, 15.358112], [10.181355, 5.543014, 14.435058], [7.942913, 6.811893, 13.499278], [7.939058, 4.256676, 12.608327], [10.172396, 5.545515, 11.6938], [7.937552, 6.828077, 10.769066], [7.938142, 4.257344, 9.858403], [10.163999, 5.553517, 8.963806], [7.93653, 6.829829, 8.033796], [7.929886, 4.270393, 7.105741], [10.162658, 5.551707, 6.385361]]}}, {"cell": "Σ3(111) tilt boundary with one Pd", "site": "in place of one Mo, 0.2 Å from site 1, with like sites only 2.45 Å apart, 11 neighbours at 2.49–3.02 Å and the next at 4.06", "energy_from_the_grain_eV": -1.13, "k_mesh": [5, 5, 2], "energy_eV": -478889.8224594959, "stress_GPa": [[2.419, 0.0141, 0.0428], [0.0141, 2.4614, -0.1024], [0.0428, -0.1024, 1.2254]], "total_site_moment_bohr_magnetons": 0.0, "start_made_by": "relaxation in the learned potential PET-OMat", "start_angstrom": {"symbols": ["Mo", "Mo", "Mo", "Mo", "Mo", "Mo", "Mo", "Mo", "Mo", "Mo", "Mo", "Mo", "Mo", "Mo", "Mo", "Mo", "Mo", "Mo", "Mo", "Mo", "Mo", "Mo", "Mo", "Mo", "Mo", "Mo", "Mo", "Mo", "Mo", "Mo", "Mo", "Mo", "Mo", "Mo", "Mo", "Mo", "Mo", "Mo", "Mo", "Mo", "Mo", "Mo", "Mo", "Mo", "Mo", "Mo", "Mo", "Mo", "Mo", "Mo", "Mo", "Mo", "Mo", "Mo", "Mo", "Mo", "Mo", "Mo", "Mo", "Mo", "Mo", "Mo", "Mo", "Mo", "Mo", "Mo", "Mo", "Mo", "Mo", "Mo", "Mo", "Mo", "Mo", "Mo", "Mo", "Mo", "Mo", "Mo", "Mo", "Mo", "Mo", "Mo", "Pd", "Mo", "Mo", "Mo", "Mo", "Mo", "Mo", "Mo", "Mo", "Mo", "Mo", "Mo", "Mo", "Mo"], "cell": [[8.912657, 0.0, 0.0], [4.456328, 7.718587, 0.0], [-1.931076, 0.771859, 22.430559]], "positions": [[-0.898701, 1.564553, 17.304142], [1.415789, 2.716368, 18.51252], [3.638255, 4.010059, 19.219592], [-0.810904, 1.423803, 20.1632], [1.407325, 2.717041, 21.099481], [3.643605, 3.997725, 22.002543], [1.119526, 0.650931, 0.495322], [3.35083, 1.931573, 1.386719], [5.574661, 3.227794, 2.282835], [1.122179, 0.64428, 3.252628], [3.351485, 1.944937, 3.957708], [5.636964, 3.109332, 5.192112], [1.24553, 2.991351, 16.082488], [5.70626, 8.132133, 15.35646], [3.471783, 1.711939, 14.431863], [1.247992, 2.989268, 13.500755], [5.70034, 8.142333, 12.604564], [3.472881, 1.710164, 11.694197], [1.245938, 2.997431, 10.763261], [1.244576, 0.423315, 9.857985], [3.472987, 1.720087, 8.960268], [1.2473, 3.00633, 8.020076], [1.237922, 0.434354, 7.132422], [3.469692, 1.697312, 6.387737], [1.330945, 5.423212, 17.301894], [3.642539, 6.57374, 18.512424], [5.8644, 7.870697, 19.217512], [1.417909, 5.282748, 20.165055], [3.638361, 6.581803, 21.098916], [5.865018, 7.861378, 21.998023], [3.344503, 4.513897, 0.475251], [5.58014, 5.794441, 1.385428], [7.834416, 7.066887, 2.3388], [3.397778, 4.481978, 3.280827], [5.571739, 5.794988, 3.958759], [7.842938, 6.976744, 5.201807], [3.474261, 6.851089, 16.082553], [3.479417, 4.271867, 15.359181], [5.699309, 5.569378, 14.431863], [3.475355, 6.846688, 13.50118], [3.47163, 4.283238, 12.602471], [5.700232, 5.567813, 11.693574], [3.472459, 6.852307, 10.763837], [3.471342, 4.281311, 9.853128], [5.697777, 5.569059, 8.958297], [3.466986, 6.844992, 8.028117], [3.439483, 4.305401, 7.078536], [5.705268, 5.577009, 6.389182], [3.557763, 1.56587, 17.302892], [5.869343, 2.71637, 18.51346], [8.094292, 4.00813, 19.217239], [3.645121, 1.425762, 20.165994], [5.869674, 2.716743, 21.100457], [8.099338, 3.987828, 21.997553], [5.574414, 0.648109, 0.478207], [7.806391, 1.933742, 1.389423], [10.028091, 3.25742, 2.327837], [5.572979, 0.673121, 3.296807], [7.791476, 1.945294, 3.958715], [10.095319, 3.081983, 5.174724], [5.702665, 2.991392, 16.083518], [10.164621, 8.13187, 15.358325], [7.927344, 1.711167, 14.432545], [5.704035, 2.988437, 13.501924], [10.157178, 8.141153, 12.603318], [7.928328, 1.709682, 11.695148], [5.701333, 2.995391, 10.768682], [5.702607, 0.419164, 9.859209], [7.923944, 1.719078, 8.961979], [5.702723, 2.993998, 8.028278], [5.698697, 0.413373, 7.1114], [7.931919, 1.701109, 6.3874], [5.784956, 5.423263, 17.302448], [8.098844, 6.57473, 18.500955], [10.324151, 7.870574, 19.217762], [5.872274, 5.282578, 20.165713], [8.094598, 6.578231, 21.063961], [10.334777, 7.862149, 21.998312], [7.806064, 4.514569, 0.476001], [10.035493, 5.789289, 1.257104], [12.226266, 7.069514, 2.335336], [7.768501, 4.495126, 3.296076], [10.043797, 5.783017, 3.822164], [12.344752, 6.974633, 5.190108], [7.930626, 6.851346, 16.074145], [7.9356, 4.271432, 15.358355], [10.156527, 5.56978, 14.430843], [7.932923, 6.847083, 13.49806], [7.929619, 4.28295, 12.602638], [10.157354, 5.568248, 11.687348], [7.93073, 6.853073, 10.763821], [7.932804, 4.280744, 9.855994], [10.154109, 5.574852, 8.940419], [7.936401, 6.847609, 8.033457], [7.950366, 4.300589, 7.091149], [10.147671, 5.588532, 6.296205]]}, "relaxed_by_dft_angstrom": {"symbols": ["Mo", "Mo", "Mo", "Mo", "Mo", "Mo", "Mo", "Mo", "Mo", "Mo", "Mo", "Mo", "Mo", "Mo", "Mo", "Mo", "Mo", "Mo", "Mo", "Mo", "Mo", "Mo", "Mo", "Mo", "Mo", "Mo", "Mo", "Mo", "Mo", "Mo", "Mo", "Mo", "Mo", "Mo", "Mo", "Mo", "Mo", "Mo", "Mo", "Mo", "Mo", "Mo", "Mo", "Mo", "Mo", "Mo", "Mo", "Mo", "Mo", "Mo", "Mo", "Mo", "Mo", "Mo", "Mo", "Mo", "Mo", "Mo", "Mo", "Mo", "Mo", "Mo", "Mo", "Mo", "Mo", "Mo", "Mo", "Mo", "Mo", "Mo", "Mo", "Mo", "Mo", "Mo", "Mo", "Mo", "Mo", "Mo", "Mo", "Mo", "Mo", "Mo", "Pd", "Mo", "Mo", "Mo", "Mo", "Mo", "Mo", "Mo", "Mo", "Mo", "Mo", "Mo", "Mo", "Mo"], "cell": [[8.912657, 0.0, 0.0], [4.456328, 7.718587, 0.0], [-1.931076, 0.771859, 22.430559]], "positions": [[-0.899678, 1.567288, 17.291985], [1.416632, 2.715292, 18.515651], [3.638753, 4.009122, 19.219291], [-0.810719, 1.423848, 20.159013], [1.40893, 2.721498, 21.098869], [3.643167, 3.998896, 22.005916], [1.119655, 0.65148, 0.503789], [3.34506, 1.92736, 1.389574], [5.573309, 3.229649, 2.292788], [1.117696, 0.649061, 3.287687], [3.344995, 1.953024, 3.94881], [5.636292, 3.11212, 5.213891], [1.244634, 2.989135, 16.086061], [5.707988, 8.130496, 15.351374], [3.471476, 1.713193, 14.430343], [1.24854, 2.988555, 13.498977], [5.69971, 8.142218, 12.606583], [3.473108, 1.708232, 11.690337], [1.244755, 2.994768, 10.764837], [1.243579, 0.422835, 9.855683], [3.470854, 1.717935, 8.957527], [1.249679, 3.001609, 8.008192], [1.237357, 0.432639, 7.127562], [3.477018, 1.681928, 6.370356], [1.329997, 5.423814, 17.297514], [3.642823, 6.572785, 18.514408], [5.863716, 7.871154, 19.222914], [1.418709, 5.282551, 20.162552], [3.637003, 6.580053, 21.096818], [5.860499, 7.863922, 21.994096], [3.340018, 4.520167, 0.477379], [5.581001, 5.804626, 1.387506], [7.840327, 7.068902, 2.351164], [3.397468, 4.484605, 3.282613], [5.568518, 5.797162, 3.947871], [7.868914, 6.964429, 5.222341], [3.475013, 6.853319, 16.084774], [3.479267, 4.271033, 15.359211], [5.697734, 5.568699, 14.4296], [3.476116, 6.845566, 13.499434], [3.471774, 4.282811, 12.602175], [5.700569, 5.567441, 11.688883], [3.47377, 6.853879, 10.765573], [3.468821, 4.279463, 9.852327], [5.697143, 5.569101, 8.955012], [3.470656, 6.840545, 8.020847], [3.440379, 4.301794, 7.073117], [5.713902, 5.575005, 6.371279], [3.558476, 1.563087, 17.300273], [5.86899, 2.715464, 18.516681], [8.093747, 4.006314, 19.222599], [3.645295, 1.424356, 20.162914], [5.866455, 2.720611, 21.099753], [8.099835, 3.985227, 21.996756], [5.572143, 0.644767, 0.475586], [7.807943, 1.932668, 1.39201], [10.02598, 3.264173, 2.327623], [5.570416, 0.685104, 3.328679], [7.796845, 1.950354, 3.947049], [10.096808, 3.104043, 5.183808], [5.703404, 2.990942, 16.085435], [10.163499, 8.131009, 15.351931], [7.927512, 1.711255, 14.431], [5.703353, 2.988771, 13.499995], [10.156304, 8.142556, 12.604765], [7.92757, 1.708694, 11.691728], [5.700965, 2.995098, 10.763815], [5.703392, 0.415686, 9.856624], [7.926631, 1.716065, 8.960709], [5.702048, 2.991511, 8.026443], [5.700875, 0.403419, 7.1227], [7.931505, 1.692287, 6.372095], [5.787431, 5.424225, 17.299837], [8.09986, 6.572414, 18.500002], [10.325298, 7.871853, 19.221621], [5.872293, 5.282913, 20.163106], [8.094393, 6.579385, 21.069861], [10.339617, 7.864235, 21.99611], [7.80836, 4.522395, 0.475379], [10.030223, 5.799417, 1.256739], [12.220457, 7.074387, 2.339348], [7.763425, 4.496076, 3.310981], [10.047966, 5.783408, 3.801224], [12.326512, 6.966082, 5.202391], [7.930667, 6.851089, 16.072371], [7.93574, 4.271104, 15.354012], [10.157879, 5.568532, 14.430257], [7.932418, 6.846031, 13.495934], [7.927857, 4.282604, 12.603663], [10.156833, 5.568447, 11.684839], [7.928038, 6.85388, 10.765854], [7.935565, 4.278306, 9.854004], [10.156094, 5.570638, 8.948842], [7.935069, 6.844767, 8.03132], [7.953095, 4.297443, 7.095791], [10.145215, 5.589076, 6.281941]]}}, {"cell": "Σ3(111) tilt boundary with one Pd", "site": "in place of one Mo, 0.4 Å from site 2, 3 neighbours at 2.62–2.66 Å and the next at 2.90", "energy_from_the_grain_eV": -0.659, "k_mesh": [5, 5, 2], "energy_eV": -478889.35140487575, "stress_GPa": [[2.1834, -0.0211, 0.1528], [-0.0211, 2.0969, -0.2889], [0.1528, -0.2889, 1.2192]], "total_site_moment_bohr_magnetons": 0.0, "start_made_by": "relaxation in the learned potential PET-OMat", "start_angstrom": {"symbols": ["Mo", "Mo", "Mo", "Mo", "Mo", "Mo", "Mo", "Mo", "Mo", "Mo", "Mo", "Mo", "Mo", "Mo", "Mo", "Mo", "Mo", "Mo", "Mo", "Mo", "Mo", "Mo", "Mo", "Mo", "Mo", "Mo", "Mo", "Mo", "Mo", "Mo", "Mo", "Mo", "Mo", "Mo", "Mo", "Mo", "Mo", "Mo", "Mo", "Mo", "Mo", "Mo", "Mo", "Mo", "Mo", "Mo", "Mo", "Mo", "Mo", "Mo", "Mo", "Mo", "Mo", "Mo", "Mo", "Mo", "Mo", "Mo", "Mo", "Mo", "Mo", "Mo", "Mo", "Mo", "Mo", "Mo", "Mo", "Mo", "Mo", "Mo", "Mo", "Mo", "Mo", "Mo", "Mo", "Mo", "Mo", "Mo", "Mo", "Mo", "Mo", "Pd", "Mo", "Mo", "Mo", "Mo", "Mo", "Mo", "Mo", "Mo", "Mo", "Mo", "Mo", "Mo", "Mo", "Mo"], "cell": [[8.912657, 0.0, 0.0], [4.456328, 7.718587, 0.0], [-1.931076, 0.771859, 22.430559]], "positions": [[-0.898538, 1.565737, 17.30433], [1.411073, 2.719265, 18.510246], [3.635179, 4.014153, 19.222235], [-0.818475, 1.426343, 20.163749], [1.407235, 2.722251, 21.093555], [3.63783, 4.000682, 22.003427], [1.118321, 0.658184, 0.467303], [3.348104, 1.935569, 1.375003], [5.563633, 3.226246, 2.309029], [1.109683, 0.634997, 3.242525], [3.343755, 1.9415, 3.952054], [5.632655, 3.101815, 5.152146], [1.248016, 2.989864, 16.079548], [5.709412, 8.129357, 15.356108], [3.473361, 1.708671, 14.42938], [1.250004, 2.98564, 13.498562], [5.702955, 8.138998, 12.599624], [3.474786, 1.706557, 11.688431], [1.247891, 2.992122, 10.760963], [1.246854, 0.417845, 9.8493], [3.472568, 1.713109, 8.952171], [1.246175, 2.991507, 8.022538], [1.242734, 0.429446, 7.098233], [3.472661, 1.710596, 6.376838], [1.329115, 5.42387, 17.304005], [3.645547, 6.575571, 18.509738], [5.862597, 7.872605, 19.221937], [1.413146, 5.291728, 20.163292], [3.635937, 6.581659, 21.091976], [5.867867, 7.863597, 22.003185], [3.343774, 4.51176, 0.465669], [5.586069, 5.790067, 1.364626], [7.798641, 7.096252, 2.313835], [3.350542, 4.517897, 3.237456], [5.541931, 5.814397, 3.923466], [7.868636, 6.985338, 5.15515], [3.475296, 6.849227, 16.079757], [3.481237, 4.270132, 15.355834], [5.701974, 5.567765, 14.4294], [3.478155, 6.844979, 13.498457], [3.474998, 4.28021, 12.599531], [5.702631, 5.565906, 11.688699], [3.476071, 6.850762, 10.76009], [3.476072, 4.278957, 9.848507], [5.703728, 5.56991, 8.946416], [3.476341, 6.850694, 8.024675], [3.47036, 4.286841, 7.094417], [5.699327, 5.571253, 6.364491], [3.557242, 1.565512, 17.304517], [5.86707, 2.726659, 18.509955], [8.090515, 4.01412, 19.222508], [3.645151, 1.426071, 20.163826], [5.863326, 2.725092, 21.092127], [8.098399, 4.000553, 22.003268], [5.569228, 0.658285, 0.468345], [7.803448, 1.952859, 1.370245], [10.036206, 3.22556, 2.302908], [5.59133, 0.634613, 3.246693], [7.80236, 1.888943, 3.931376], [10.094124, 3.109023, 5.144447], [5.704368, 2.988691, 16.078737], [10.165938, 8.129362, 15.355429], [7.930261, 1.708619, 14.429311], [5.7063, 2.985639, 13.498055], [10.159281, 8.139328, 12.599016], [7.931219, 1.706243, 11.68932], [5.704148, 2.992286, 10.760351], [5.705432, 0.417757, 9.849533], [7.928981, 1.716666, 8.949706], [5.706746, 2.99067, 8.023659], [5.698896, 0.428869, 7.098494], [7.930019, 1.708397, 6.364539], [5.786356, 5.423456, 17.301693], [8.088384, 6.575656, 18.509834], [10.318892, 7.873555, 19.212665], [5.869923, 5.286817, 20.184052], [8.089586, 6.581127, 21.091843], [10.323577, 7.862066, 22.004379], [7.799176, 4.518558, 0.498556], [10.019468, 5.789612, 1.367343], [12.254889, 7.088038, 2.285196], [7.816627, 4.480954, 3.682743], [10.065051, 5.815831, 3.927747], [12.323361, 6.972413, 5.158437], [7.933802, 6.849498, 16.079035], [7.937495, 4.270249, 15.356276], [10.158219, 5.567448, 14.428997], [7.934587, 6.845098, 13.498273], [7.930886, 4.280251, 12.599699], [10.15968, 5.565885, 11.689142], [7.932159, 6.850625, 10.759943], [7.932503, 4.277912, 9.85433], [10.154228, 5.569962, 8.947228], [7.933408, 6.848783, 8.025097], [7.926761, 4.29002, 7.076088], [10.160353, 5.571713, 6.364017]]}, "relaxed_by_dft_angstrom": {"symbols": ["Mo", "Mo", "Mo", "Mo", "Mo", "Mo", "Mo", "Mo", "Mo", "Mo", "Mo", "Mo", "Mo", "Mo", "Mo", "Mo", "Mo", "Mo", "Mo", "Mo", "Mo", "Mo", "Mo", "Mo", "Mo", "Mo", "Mo", "Mo", "Mo", "Mo", "Mo", "Mo", "Mo", "Mo", "Mo", "Mo", "Mo", "Mo", "Mo", "Mo", "Mo", "Mo", "Mo", "Mo", "Mo", "Mo", "Mo", "Mo", "Mo", "Mo", "Mo", "Mo", "Mo", "Mo", "Mo", "Mo", "Mo", "Mo", "Mo", "Mo", "Mo", "Mo", "Mo", "Mo", "Mo", "Mo", "Mo", "Mo", "Mo", "Mo", "Mo", "Mo", "Mo", "Mo", "Mo", "Mo", "Mo", "Mo", "Mo", "Mo", "Mo", "Pd", "Mo", "Mo", "Mo", "Mo", "Mo", "Mo", "Mo", "Mo", "Mo", "Mo", "Mo", "Mo", "Mo", "Mo"], "cell": [[8.912657, 0.0, 0.0], [4.456328, 7.718587, 0.0], [-1.931076, 0.771859, 22.430559]], "positions": [[-0.896587, 1.566315, 17.302976], [1.412237, 2.712231, 18.508799], [3.635997, 4.004531, 19.221251], [-0.816686, 1.418157, 20.156697], [1.411387, 2.713787, 21.092498], [3.642345, 3.988417, 21.994623], [1.125116, 0.645651, 0.468674], [3.352138, 1.92462, 1.354516], [5.573132, 3.214707, 2.319586], [1.119797, 0.628371, 3.215968], [3.350422, 1.933274, 3.969811], [5.643546, 3.111269, 5.139558], [1.248843, 2.99279, 16.0798], [5.707685, 8.132349, 15.355756], [3.47119, 1.713973, 14.428862], [1.247153, 2.992686, 13.499458], [5.698711, 8.146002, 12.603915], [3.471616, 1.713478, 11.690745], [1.243235, 3.001934, 10.768326], [1.241216, 0.430548, 9.85063], [3.466498, 1.723331, 8.9716], [1.241648, 3.0056, 8.017302], [1.235041, 0.437285, 7.11782], [3.468723, 1.716927, 6.402161], [1.329905, 5.423532, 17.301845], [3.650955, 6.568621, 18.507946], [5.866541, 7.868975, 19.223807], [1.416144, 5.286575, 20.154979], [3.636441, 6.57363, 21.08704], [5.874017, 7.854704, 21.993337], [3.349787, 4.50077, 0.467033], [5.600089, 5.775844, 1.361973], [7.805327, 7.078618, 2.333119], [3.354495, 4.501846, 3.206179], [5.531883, 5.802241, 3.918241], [7.868643, 6.972981, 5.153516], [3.470433, 6.854327, 16.079732], [3.480786, 4.274597, 15.356393], [5.701019, 5.572328, 14.433066], [3.476506, 6.850196, 13.496603], [3.471844, 4.287362, 12.60352], [5.700336, 5.573487, 11.689008], [3.471803, 6.859332, 10.766988], [3.4699, 4.289355, 9.84986], [5.696629, 5.580823, 8.94602], [3.47288, 6.859743, 8.015988], [3.466203, 4.300049, 7.106497], [5.698903, 5.588049, 6.355547], [3.554869, 1.567555, 17.298919], [5.870212, 2.725315, 18.509783], [8.095507, 4.005893, 19.22178], [3.649498, 1.418143, 20.155268], [5.867829, 2.71339, 21.090724], [8.102995, 3.990007, 21.994929], [5.57336, 0.646212, 0.470446], [7.807959, 1.952621, 1.375576], [10.041553, 3.21256, 2.306986], [5.590338, 0.627706, 3.222318], [7.816488, 1.863859, 3.93186], [10.081457, 3.11753, 5.130317], [5.701127, 2.987455, 16.079096], [10.164711, 8.134053, 15.351246], [7.928736, 1.715142, 14.43157], [5.704572, 2.993753, 13.499271], [10.157067, 8.145977, 12.603395], [7.92728, 1.715293, 11.689941], [5.699038, 3.002414, 10.767258], [5.699715, 0.430148, 9.849436], [7.925106, 1.724123, 8.956863], [5.697357, 3.007012, 8.019711], [5.695107, 0.438028, 7.128568], [7.918678, 1.721688, 6.368301], [5.785724, 5.42392, 17.307764], [8.085223, 6.566657, 18.506972], [10.320778, 7.867641, 19.203231], [5.872736, 5.27868, 20.182135], [8.097737, 6.57289, 21.08853], [10.327109, 7.853803, 22.003546], [7.802758, 4.509358, 0.484408], [10.013847, 5.774567, 1.369691], [12.260895, 7.077069, 2.294407], [7.821367, 4.470691, 3.686158], [10.092246, 5.797769, 3.926553], [12.324597, 6.967964, 5.158212], [7.936389, 6.857031, 16.07772], [7.936153, 4.273511, 15.36211], [10.155411, 5.571265, 14.430242], [7.931264, 6.849036, 13.49917], [7.927079, 4.286799, 12.603095], [10.154219, 5.573563, 11.689142], [7.927039, 6.859628, 10.767166], [7.926751, 4.287975, 9.847764], [10.151768, 5.579414, 8.95137], [7.92523, 6.86149, 8.025856], [7.925739, 4.291886, 7.087709], [10.148735, 5.592475, 6.364805]]}}, {"cell": "Σ3(111) tilt boundary with one Pd", "site": "interstitial, 11 neighbours at 2.37–2.91 Å and the next at 3.88", "energy_from_the_grain_eV": -0.547, "k_mesh": [5, 5, 2], "energy_eV": -483856.6094444998, "stress_GPa": [[0.5635, 0.004, 0.1794], [0.004, 0.5689, -0.2955], [0.1794, -0.2955, -3.0363]], "total_site_moment_bohr_magnetons": 0.0, "start_made_by": "relaxation in the learned potential PET-OMat", "start_angstrom": {"symbols": ["Mo", "Mo", "Mo", "Mo", "Mo", "Mo", "Mo", "Mo", "Mo", "Mo", "Mo", "Mo", "Mo", "Mo", "Mo", "Mo", "Mo", "Mo", "Mo", "Mo", "Mo", "Mo", "Mo", "Mo", "Mo", "Mo", "Mo", "Mo", "Mo", "Mo", "Mo", "Mo", "Mo", "Mo", "Mo", "Mo", "Mo", "Mo", "Mo", "Mo", "Mo", "Mo", "Mo", "Mo", "Mo", "Mo", "Mo", "Mo", "Mo", "Mo", "Mo", "Mo", "Mo", "Mo", "Mo", "Mo", "Mo", "Mo", "Mo", "Mo", "Mo", "Mo", "Mo", "Mo", "Mo", "Mo", "Mo", "Mo", "Mo", "Mo", "Mo", "Mo", "Mo", "Mo", "Mo", "Mo", "Mo", "Mo", "Mo", "Mo", "Mo", "Mo", "Mo", "Mo", "Mo", "Mo", "Mo", "Mo", "Mo", "Mo", "Mo", "Mo", "Mo", "Mo", "Mo", "Mo", "Pd"], "cell": [[8.912657, 0.0, 0.0], [4.456328, 7.718587, 0.0], [-1.931076, 0.771859, 22.430559]], "positions": [[-0.790874, 1.642156, 17.305841], [1.363003, 2.805817, 18.53481], [3.594059, 4.098559, 19.249952], [-0.840324, 1.518328, 20.26087], [1.363682, 2.801421, 21.125873], [3.600624, 4.082286, 22.043755], [1.082917, 0.739473, 0.530673], [3.306033, 2.012075, 1.413077], [5.52726, 3.306063, 2.341215], [1.083167, 0.718821, 3.296969], [3.304735, 2.014361, 3.975754], [5.630864, 3.125752, 5.169018], [1.286468, 2.924839, 16.0598], [5.742868, 8.063881, 15.321197], [3.489919, 1.662105, 14.334991], [1.282311, 2.93107, 13.470031], [5.735259, 8.077417, 12.558943], [3.4955, 1.660123, 11.638007], [1.279061, 2.939614, 10.728826], [1.279072, 0.367894, 9.821273], [3.500094, 1.665496, 8.928831], [1.27858, 2.941684, 8.00776], [1.269744, 0.383557, 7.078667], [3.501892, 1.664874, 6.376453], [1.330001, 5.305815, 17.332681], [3.577032, 6.670883, 18.521827], [5.816567, 7.950124, 19.245235], [1.369704, 5.346283, 20.264124], [3.624131, 6.641913, 21.149893], [5.824848, 7.936449, 22.042552], [3.300988, 4.58197, 0.530521], [5.546832, 5.864422, 1.422399], [7.75607, 7.166495, 2.340926], [3.308401, 4.574214, 3.295827], [5.536211, 5.871663, 3.979597], [7.859132, 6.984622, 5.1691], [3.512685, 6.791357, 16.033722], [3.519881, 4.21369, 15.32676], [5.7403, 5.50304, 14.403323], [3.537388, 6.774307, 13.438509], [3.511923, 4.228358, 12.560186], [5.735178, 5.511817, 11.645492], [3.517501, 6.792687, 10.71522], [3.506643, 4.226123, 9.821615], [5.731084, 5.522407, 8.931346], [3.508964, 6.79939, 8.004135], [3.497663, 4.242828, 7.078222], [5.731926, 5.523206, 6.377991], [3.440875, 1.645382, 17.275454], [5.824059, 2.80022, 18.559661], [8.038791, 4.098487, 19.255038], [3.579138, 1.518261, 20.254373], [5.820146, 2.833905, 21.155844], [8.047443, 4.083526, 22.045222], [5.519138, 0.739251, 0.529765], [7.761961, 2.026812, 1.424857], [9.985295, 3.305799, 2.342115], [5.533765, 0.718541, 3.296919], [7.760113, 2.01912, 3.980407], [10.089147, 3.124664, 5.170449], [5.739774, 2.911753, 16.072427], [10.19098, 8.08374, 14.906686], [7.981092, 1.663211, 14.340287], [5.739291, 2.966068, 13.445144], [10.191186, 8.085045, 12.430489], [7.973991, 1.660455, 11.638666], [5.735682, 2.95185, 10.717966], [5.735015, 0.367859, 9.801881], [7.961112, 1.665872, 8.929526], [5.735128, 2.943592, 8.002878], [5.724516, 0.384604, 7.073782], [7.961706, 1.663679, 6.378462], [5.781612, 5.437582, 17.302589], [8.061795, 6.664752, 18.541711], [10.282401, 7.941166, 19.680508], [5.820796, 5.375412, 20.19475], [8.018586, 6.643527, 21.152909], [10.280603, 7.939569, 22.180375], [7.757185, 4.593497, 0.520854], [9.977137, 5.864501, 1.423979], [12.212469, 7.16602, 2.367408], [7.764263, 4.576806, 3.29538], [9.983844, 5.871636, 3.980081], [12.317563, 6.982615, 5.173285], [7.975991, 6.79687, 16.055072], [7.967773, 4.212655, 15.331868], [10.191252, 5.488974, 14.346055], [7.93894, 6.773499, 13.44222], [7.960366, 4.227608, 12.561356], [10.190788, 5.499289, 11.639192], [7.953298, 6.792433, 10.71684], [7.96357, 4.226417, 9.821818], [10.186556, 5.519916, 8.929685], [7.961447, 6.799489, 8.003105], [7.953893, 4.242959, 7.0767], [10.189126, 5.522182, 6.378307], [5.777458, 0.28944, 17.297771]]}, "relaxed_by_dft_angstrom": {"symbols": ["Mo", "Mo", "Mo", "Mo", "Mo", "Mo", "Mo", "Mo", "Mo", "Mo", "Mo", "Mo", "Mo", "Mo", "Mo", "Mo", "Mo", "Mo", "Mo", "Mo", "Mo", "Mo", "Mo", "Mo", "Mo", "Mo", "Mo", "Mo", "Mo", "Mo", "Mo", "Mo", "Mo", "Mo", "Mo", "Mo", "Mo", "Mo", "Mo", "Mo", "Mo", "Mo", "Mo", "Mo", "Mo", "Mo", "Mo", "Mo", "Mo", "Mo", "Mo", "Mo", "Mo", "Mo", "Mo", "Mo", "Mo", "Mo", "Mo", "Mo", "Mo", "Mo", "Mo", "Mo", "Mo", "Mo", "Mo", "Mo", "Mo", "Mo", "Mo", "Mo", "Mo", "Mo", "Mo", "Mo", "Mo", "Mo", "Mo", "Mo", "Mo", "Mo", "Mo", "Mo", "Mo", "Mo", "Mo", "Mo", "Mo", "Mo", "Mo", "Mo", "Mo", "Mo", "Mo", "Mo", "Pd"], "cell": [[8.912657, 0.0, 0.0], [4.456328, 7.718587, 0.0], [-1.931076, 0.771859, 22.430559]], "positions": [[-0.804, 1.632905, 17.309032], [1.354226, 2.814448, 18.544936], [3.582953, 4.09044, 19.277893], [-0.857525, 1.517086, 20.26379], [1.3622, 2.806219, 21.145419], [3.596496, 4.088406, 22.051783], [1.075429, 0.746526, 0.540927], [3.302222, 2.019385, 1.422625], [5.522158, 3.312672, 2.354136], [1.077063, 0.723569, 3.308732], [3.302538, 2.021384, 3.982571], [5.630576, 3.12631, 5.169945], [1.291639, 2.915472, 16.048122], [5.744194, 8.071681, 15.299508], [3.507403, 1.648489, 14.326751], [1.285873, 2.929376, 13.447997], [5.739183, 8.074905, 12.55122], [3.502425, 1.653106, 11.62812], [1.282889, 2.934177, 10.720973], [1.282705, 0.364144, 9.813664], [3.505575, 1.660671, 8.925994], [1.280707, 2.93632, 7.997984], [1.271183, 0.37857, 7.0717], [3.504198, 1.658097, 6.378616], [1.326633, 5.318971, 17.328676], [3.586637, 6.669989, 18.536208], [5.816799, 7.963751, 19.27625], [1.365299, 5.368992, 20.266897], [3.62629, 6.642395, 21.164165], [5.82158, 7.944348, 22.05154], [3.296822, 4.594172, 0.543132], [5.540224, 5.872788, 1.426073], [7.753059, 7.177869, 2.35349], [3.303532, 4.580946, 3.309102], [5.535392, 5.87836, 3.982042], [7.859166, 6.986266, 5.171821], [3.532427, 6.770882, 16.025808], [3.510781, 4.208442, 15.303575], [5.744207, 5.497354, 14.380137], [3.54371, 6.771043, 13.427596], [3.513954, 4.222347, 12.551609], [5.739452, 5.507265, 11.621777], [3.520357, 6.788772, 10.714455], [3.509002, 4.220312, 9.813602], [5.734306, 5.517507, 8.921992], [3.511334, 6.793382, 7.998274], [3.497926, 4.236218, 7.068444], [5.732184, 5.518671, 6.374405], [3.450897, 1.636891, 17.288072], [5.81377, 2.82004, 18.565978], [8.044373, 4.093924, 19.280447], [3.585635, 1.518733, 20.260816], [5.819134, 2.841026, 21.168169], [8.044765, 4.089448, 22.051109], [5.517697, 0.746936, 0.539048], [7.760022, 2.028917, 1.430239], [9.984475, 3.312381, 2.35368], [5.532068, 0.723532, 3.30639], [7.757647, 2.026102, 3.989301], [10.085573, 3.128364, 5.16775], [5.746504, 2.925676, 16.055926], [10.193325, 8.083256, 14.922523], [7.97347, 1.650019, 14.330571], [5.741708, 2.969123, 13.430825], [10.195953, 8.080183, 12.450189], [7.975813, 1.653368, 11.629035], [5.73882, 2.946206, 10.715371], [5.738102, 0.36289, 9.799757], [7.960523, 1.661026, 8.927695], [5.737963, 2.938114, 7.993958], [5.725105, 0.377671, 7.062531], [7.964131, 1.653081, 6.38185], [5.779137, 5.437684, 17.29732], [8.03698, 6.668063, 18.551955], [10.280369, 7.942428, 19.665612], [5.817426, 5.379833, 20.212456], [8.014409, 6.643954, 21.166162], [10.277516, 7.946765, 22.152372], [7.753441, 4.602443, 0.549317], [9.978606, 5.87203, 1.42813], [12.209859, 7.173035, 2.372612], [7.762232, 4.58308, 3.310551], [9.981504, 5.880603, 3.986473], [12.317728, 6.982725, 5.179509], [7.964713, 6.773206, 16.042091], [7.981591, 4.206279, 15.307547], [10.195821, 5.495987, 14.333658], [7.937609, 6.769911, 13.429822], [7.966151, 4.221613, 12.552206], [10.195291, 5.497971, 11.629439], [7.9574, 6.789272, 10.714811], [7.968764, 4.220501, 9.812632], [10.188534, 5.518133, 8.927478], [7.964129, 6.793542, 7.994994], [7.954963, 4.236267, 7.062189], [10.193124, 5.516437, 6.379135], [5.776872, 0.28817, 17.292691]]}}, {"cell": "clean Σ5(310) tilt boundary", "k_mesh": [4, 3, 2], "energy_eV": -536478.7036538422, "stress_GPa": [[3.341, 0.0, -0.0], [0.0, 1.9473, -0.0], [-0.0, -0.0, 0.4191]], "total_site_moment_bohr_magnetons": 0.0, "start_made_by": "relaxation in the learned potential PET-OMat", "start_angstrom": {"symbols": ["Mo", "Mo", "Mo", "Mo", "Mo", "Mo", "Mo", "Mo", "Mo", "Mo", "Mo", "Mo", "Mo", "Mo", "Mo", "Mo", "Mo", "Mo", "Mo", "Mo", "Mo", "Mo", "Mo", "Mo", "Mo", "Mo", "Mo", "Mo", "Mo", "Mo", "Mo", "Mo", "Mo", "Mo", "Mo", "Mo", "Mo", "Mo", "Mo", "Mo", "Mo", "Mo", "Mo", "Mo", "Mo", "Mo", "Mo", "Mo", "Mo", "Mo", "Mo", "Mo", "Mo", "Mo", "Mo", "Mo", "Mo", "Mo", "Mo", "Mo", "Mo", "Mo", "Mo", "Mo", "Mo", "Mo", "Mo", "Mo", "Mo", "Mo", "Mo", "Mo", "Mo", "Mo", "Mo", "Mo", "Mo", "Mo", "Mo", "Mo", "Mo", "Mo", "Mo", "Mo", "Mo", "Mo", "Mo", "Mo", "Mo", "Mo", "Mo", "Mo", "Mo", "Mo", "Mo", "Mo", "Mo", "Mo", "Mo", "Mo", "Mo", "Mo", "Mo", "Mo", "Mo", "Mo", "Mo", "Mo"], "cell": [[9.4533, 0.0, 0.0], [0.0, 9.964653, 0.0], [0.0, 0.0, 18.447028]], "positions": [[1.595761, 3.231498, 14.533209], [3.253524, 1.236072, 15.439747], [3.229547, 4.246029, 16.446156], [1.664673, 2.236497, 17.459469], [0.089123, 0.262707, 18.42249], [3.229547, 3.235501, 0.988775], [1.677974, 1.263132, 1.995184], [1.595761, 4.250032, 2.901722], [3.5426, 2.213315, 4.105708], [1.96705, 0.285889, 13.329222], [2.338338, 3.231498, 12.125236], [0.680576, 1.236072, 11.218698], [3.855652, 4.246029, 10.212289], [2.269427, 2.236497, 9.198976], [0.693877, 0.262707, 8.235955], [3.855652, 3.235501, 7.222642], [2.256126, 1.263132, 6.216233], [2.338338, 4.250032, 5.309695], [3.171311, 8.213825, 14.533209], [4.829074, 6.218399, 15.439747], [4.805097, 9.228356, 16.446156], [3.240223, 7.218823, 17.459469], [1.664673, 5.245033, 18.42249], [4.805097, 8.217828, 0.988775], [3.253524, 6.245458, 1.995184], [3.171311, 9.232358, 2.901722], [5.11815, 7.195641, 4.105708], [3.5426, 5.268216, 13.329222], [3.913888, 8.213825, 12.125236], [2.256126, 6.218399, 11.218698], [5.431202, 9.228356, 10.212289], [3.844977, 7.218823, 9.198976], [2.269427, 5.245033, 8.235955], [5.431202, 8.217828, 7.222642], [3.831676, 6.245458, 6.216233], [3.913888, 9.232358, 5.309695], [4.746861, 3.231498, 14.533209], [6.404624, 1.236072, 15.439747], [6.380647, 4.246029, 16.446156], [4.815773, 2.236497, 17.459469], [3.240223, 0.262707, 18.42249], [6.380647, 3.235501, 0.988775], [4.829074, 1.263132, 1.995184], [4.746861, 4.250032, 2.901722], [6.6937, 2.213315, 4.105708], [5.11815, 0.285889, 13.329222], [5.489438, 3.231498, 12.125236], [3.831676, 1.236072, 11.218698], [7.006752, 4.246029, 10.212289], [5.420527, 2.236497, 9.198976], [3.844977, 0.262707, 8.235955], [7.006752, 3.235501, 7.222642], [5.407226, 1.263132, 6.216233], [5.489438, 4.250032, 5.309695], [6.322411, 8.213825, 14.533209], [7.980174, 6.218399, 15.439747], [7.956197, 9.228356, 16.446156], [6.391323, 7.218823, 17.459469], [4.815773, 5.245033, 18.42249], [7.956197, 8.217828, 0.988775], [6.404624, 6.245458, 1.995184], [6.322411, 9.232358, 2.901722], [8.26925, 7.195641, 4.105708], [6.6937, 5.268216, 13.329222], [7.064988, 8.213825, 12.125236], [5.407226, 6.218399, 11.218698], [8.582302, 9.228356, 10.212289], [6.996077, 7.218823, 9.198976], [5.420527, 5.245033, 8.235955], [8.582302, 8.217828, 7.222642], [6.982776, 6.245458, 6.216233], [7.064988, 9.232358, 5.309695], [7.897961, 3.231498, 14.533209], [0.102424, 1.236072, 15.439747], [0.078447, 4.246029, 16.446156], [7.966873, 2.236497, 17.459469], [6.391323, 0.262707, 18.42249], [0.078447, 3.235501, 0.988775], [7.980174, 1.263132, 1.995184], [7.897961, 4.250032, 2.901722], [0.3915, 2.213315, 4.105708], [8.26925, 0.285889, 13.329222], [8.640538, 3.231498, 12.125236], [6.982776, 1.236072, 11.218698], [0.704552, 4.246029, 10.212289], [8.571627, 2.236497, 9.198976], [6.996077, 0.262707, 8.235955], [0.704552, 3.235501, 7.222642], [8.558326, 1.263132, 6.216233], [8.640538, 4.250032, 5.309695], [0.020211, 8.213825, 14.533209], [1.677974, 6.218399, 15.439747], [1.653997, 9.228356, 16.446156], [0.089123, 7.218823, 17.459469], [7.966873, 5.245033, 18.42249], [1.653997, 8.217828, 0.988775], [0.102424, 6.245458, 1.995184], [0.020211, 9.232358, 2.901722], [1.96705, 7.195641, 4.105708], [0.3915, 5.268216, 13.329222], [0.762788, 8.213825, 12.125236], [8.558326, 6.218399, 11.218698], [2.280102, 9.228356, 10.212289], [0.693877, 7.218823, 9.198976], [8.571627, 5.245033, 8.235955], [2.280102, 8.217828, 7.222642], [0.680576, 6.245458, 6.216233], [0.762788, 9.232358, 5.309695]]}, "relaxed_by_dft_angstrom": {"symbols": ["Mo", "Mo", "Mo", "Mo", "Mo", "Mo", "Mo", "Mo", "Mo", "Mo", "Mo", "Mo", "Mo", "Mo", "Mo", "Mo", "Mo", "Mo", "Mo", "Mo", "Mo", "Mo", "Mo", "Mo", "Mo", "Mo", "Mo", "Mo", "Mo", "Mo", "Mo", "Mo", "Mo", "Mo", "Mo", "Mo", "Mo", "Mo", "Mo", "Mo", "Mo", "Mo", "Mo", "Mo", "Mo", "Mo", "Mo", "Mo", "Mo", "Mo", "Mo", "Mo", "Mo", "Mo", "Mo", "Mo", "Mo", "Mo", "Mo", "Mo", "Mo", "Mo", "Mo", "Mo", "Mo", "Mo", "Mo", "Mo", "Mo", "Mo", "Mo", "Mo", "Mo", "Mo", "Mo", "Mo", "Mo", "Mo", "Mo", "Mo", "Mo", "Mo", "Mo", "Mo", "Mo", "Mo", "Mo", "Mo", "Mo", "Mo", "Mo", "Mo", "Mo", "Mo", "Mo", "Mo", "Mo", "Mo", "Mo", "Mo", "Mo", "Mo", "Mo", "Mo", "Mo", "Mo", "Mo", "Mo"], "cell": [[9.4533, 0.0, 0.0], [0.0, 9.964653, 0.0], [0.0, 0.0, 18.447028]], "positions": [[1.545399, 3.231397, 14.525687], [3.215386, 1.236383, 15.444027], [3.210681, 4.246553, 16.451432], [1.638104, 2.239576, 17.453276], [0.062554, 0.259628, 18.428683], [3.210681, 3.234977, 0.983498], [1.639836, 1.262821, 1.990903], [1.545399, 4.250133, 2.909244], [3.5426, 2.216938, 4.105708], [1.96705, 0.282266, 13.329222], [2.388701, 3.231397, 12.132758], [0.718713, 1.236383, 11.214417], [3.874518, 4.246553, 10.207012], [2.295996, 2.239576, 9.205169], [0.720446, 0.259628, 8.229762], [3.874518, 3.234977, 7.227918], [2.294263, 1.262821, 6.220513], [2.388701, 4.250133, 5.302173], [3.120949, 8.213724, 14.525687], [4.790936, 6.218709, 15.444027], [4.786231, 9.22888, 16.451432], [3.213654, 7.221902, 17.453276], [1.638104, 5.241955, 18.428683], [4.786231, 8.217304, 0.983498], [3.215386, 6.245147, 1.990903], [3.120949, 9.23246, 2.909244], [5.11815, 7.199264, 4.105708], [3.5426, 5.264593, 13.329222], [3.964251, 8.213724, 12.132758], [2.294263, 6.218709, 11.214417], [5.450068, 9.22888, 10.207012], [3.871546, 7.221902, 9.205169], [2.295996, 5.241955, 8.229762], [5.450068, 8.217304, 7.227918], [3.869813, 6.245147, 6.220513], [3.964251, 9.23246, 5.302173], [4.696499, 3.231397, 14.525687], [6.366486, 1.236383, 15.444027], [6.361781, 4.246553, 16.451432], [4.789204, 2.239576, 17.453276], [3.213654, 0.259628, 18.428683], [6.361781, 3.234977, 0.983498], [4.790936, 1.262821, 1.990903], [4.696499, 4.250133, 2.909244], [6.6937, 2.216938, 4.105708], [5.11815, 0.282266, 13.329222], [5.539801, 3.231397, 12.132758], [3.869813, 1.236383, 11.214417], [7.025618, 4.246553, 10.207012], [5.447096, 2.239576, 9.205169], [3.871546, 0.259628, 8.229762], [7.025618, 3.234977, 7.227918], [5.445363, 1.262821, 6.220513], [5.539801, 4.250133, 5.302173], [6.272049, 8.213724, 14.525687], [7.942036, 6.218709, 15.444027], [7.937331, 9.22888, 16.451432], [6.364754, 7.221902, 17.453276], [4.789204, 5.241955, 18.428683], [7.937331, 8.217304, 0.983498], [6.366486, 6.245147, 1.990903], [6.272049, 9.23246, 2.909244], [8.26925, 7.199264, 4.105708], [6.6937, 5.264593, 13.329222], [7.115351, 8.213724, 12.132758], [5.445363, 6.218709, 11.214417], [8.601168, 9.22888, 10.207012], [7.022646, 7.221902, 9.205169], [5.447096, 5.241955, 8.229762], [8.601168, 8.217304, 7.227918], [7.020913, 6.245147, 6.220513], [7.115351, 9.23246, 5.302173], [7.847599, 3.231397, 14.525687], [0.064286, 1.236383, 15.444027], [0.059581, 4.246553, 16.451432], [7.940304, 2.239576, 17.453276], [6.364754, 0.259628, 18.428683], [0.059581, 3.234977, 0.983498], [7.942036, 1.262821, 1.990903], [7.847599, 4.250133, 2.909244], [0.3915, 2.216938, 4.105708], [8.26925, 0.282266, 13.329222], [8.690901, 3.231397, 12.132758], [7.020913, 1.236383, 11.214417], [0.723418, 4.246553, 10.207012], [8.598196, 2.239576, 9.205169], [7.022646, 0.259628, 8.229762], [0.723418, 3.234977, 7.227918], [8.596463, 1.262821, 6.220513], [8.690901, 4.250133, 5.302173], [-0.030151, 8.213724, 14.525687], [1.639836, 6.218709, 15.444027], [1.635131, 9.22888, 16.451432], [0.062554, 7.221902, 17.453276], [7.940304, 5.241955, 18.428683], [1.635131, 8.217304, 0.983498], [0.064286, 6.245147, 1.990903], [-0.030151, 9.23246, 2.909244], [1.96705, 7.199264, 4.105708], [0.3915, 5.264593, 13.329222], [0.813151, 8.213724, 12.132758], [8.596463, 6.218709, 11.214417], [2.298968, 9.22888, 10.207012], [0.720446, 7.221902, 9.205169], [8.598196, 5.241955, 8.229762], [2.298968, 8.217304, 7.227918], [0.718713, 6.245147, 6.220513], [0.813151, 9.23246, 5.302173]]}}, {"cell": "Σ5(310) tilt boundary with one Pd", "site": "in place of one Mo, 0.3 Å from site 1, 14 neighbours at 2.61–3.39 Å and the next at 4.00", "energy_from_the_grain_eV": -0.835, "k_mesh": [4, 3, 2], "energy_eV": -538496.7358801299, "stress_GPa": [[3.5311, -0.0, 0.0751], [-0.0, 2.1917, -0.0], [0.0751, -0.0, 0.4425]], "total_site_moment_bohr_magnetons": 0.0, "start_made_by": "relaxation in the learned potential PET-OMat", "start_angstrom": {"symbols": ["Mo", "Mo", "Mo", "Mo", "Mo", "Mo", "Mo", "Mo", "Mo", "Mo", "Mo", "Mo", "Mo", "Mo", "Mo", "Mo", "Mo", "Mo", "Mo", "Mo", "Mo", "Mo", "Mo", "Mo", "Mo", "Mo", "Mo", "Mo", "Mo", "Mo", "Mo", "Mo", "Mo", "Mo", "Mo", "Mo", "Mo", "Mo", "Mo", "Mo", "Mo", "Mo", "Mo", "Mo", "Pd", "Mo", "Mo", "Mo", "Mo", "Mo", "Mo", "Mo", "Mo", "Mo", "Mo", "Mo", "Mo", "Mo", "Mo", "Mo", "Mo", "Mo", "Mo", "Mo", "Mo", "Mo", "Mo", "Mo", "Mo", "Mo", "Mo", "Mo", "Mo", "Mo", "Mo", "Mo", "Mo", "Mo", "Mo", "Mo", "Mo", "Mo", "Mo", "Mo", "Mo", "Mo", "Mo", "Mo", "Mo", "Mo", "Mo", "Mo", "Mo", "Mo", "Mo", "Mo", "Mo", "Mo", "Mo", "Mo", "Mo", "Mo", "Mo", "Mo", "Mo", "Mo", "Mo", "Mo"], "cell": [[9.4533, 0.0, 0.0], [0.0, 9.964653, 0.0], [0.0, 0.0, 18.447028]], "positions": [[1.5501, 3.235049, 14.531898], [3.220166, 1.238315, 15.448463], [3.216074, 4.249293, 16.45798], [1.644149, 2.242804, 17.461576], [0.079682, 0.258216, 18.424665], [3.216959, 3.236131, 0.99097], [1.645115, 1.270098, 2.003531], [1.555714, 4.246031, 2.915293], [3.571436, 2.234368, 4.126354], [1.968191, 0.283782, 13.334997], [2.386284, 3.235049, 12.138097], [0.716217, 1.238315, 11.221531], [3.871675, 4.249492, 10.211794], [2.292234, 2.242804, 9.208419], [0.716525, 0.258893, 8.236872], [3.875247, 3.238423, 7.232622], [2.291268, 1.270098, 6.219435], [2.380669, 4.246031, 5.307674], [3.125271, 8.215645, 14.532765], [4.795216, 6.220834, 15.450942], [4.792646, 9.230955, 16.459116], [3.219871, 7.223155, 17.460547], [1.644515, 5.24373, 18.440451], [4.796169, 8.217828, 0.993738], [3.22602, 6.246346, 2.003876], [3.127933, 9.241063, 2.917459], [5.121839, 7.213038, 4.110634], [3.543355, 5.268339, 13.334766], [3.960674, 8.214917, 12.137293], [2.291515, 6.220229, 11.217716], [5.446381, 9.23111, 10.213255], [3.865894, 7.222956, 9.208165], [2.291868, 5.24373, 8.229544], [5.445537, 8.218181, 7.233847], [3.861193, 6.250689, 6.219254], [3.968737, 9.248228, 5.316717], [4.699034, 3.235155, 14.530451], [6.371195, 1.239616, 15.44631], [6.367388, 4.248734, 16.458898], [4.795968, 2.242898, 17.453925], [3.219859, 0.258893, 18.433123], [6.366881, 3.240731, 0.982801], [4.777168, 1.265421, 1.973779], [4.703558, 4.261595, 2.922876], [6.694841, 2.068706, 4.111483], [5.118698, 0.281725, 13.335039], [5.53878, 3.23622, 12.140918], [3.866669, 1.238894, 11.224143], [7.022293, 4.248734, 10.211096], [5.441939, 2.244256, 9.220296], [3.856701, 0.258216, 8.24533], [7.022801, 3.240731, 7.240165], [5.435281, 1.261962, 6.275596], [5.546273, 4.270167, 5.317967], [6.276621, 8.214789, 14.531344], [7.946955, 6.221108, 15.451998], [7.943301, 9.23111, 16.456739], [6.371646, 7.223558, 17.460937], [4.79651, 5.244398, 18.435736], [7.944144, 8.218181, 0.989119], [6.378849, 6.247481, 2.003523], [6.280036, 9.245129, 2.905024], [8.267843, 7.213038, 4.112333], [6.694841, 5.269511, 13.334997], [7.113062, 8.214789, 12.13865], [5.442727, 6.221108, 11.217996], [8.597035, 9.230955, 10.210878], [7.018037, 7.223558, 9.209057], [5.441529, 5.243162, 8.230912], [8.593513, 8.217828, 7.229227], [7.010833, 6.247481, 6.219443], [7.109647, 9.245129, 5.317943], [7.850904, 3.23622, 14.529077], [0.069713, 1.238894, 15.445851], [0.064706, 4.249492, 16.4582], [7.947745, 2.244256, 17.449699], [6.376214, 0.264181, 18.430076], [0.061134, 3.238423, 0.990344], [7.954401, 1.261962, 1.94737], [7.84341, 4.270167, 2.905], [0.364946, 2.234368, 4.096613], [8.270985, 0.281725, 13.334956], [8.69065, 3.235155, 12.139544], [7.018487, 1.239616, 11.223684], [0.720308, 4.249293, 10.212013], [8.593716, 2.242898, 9.21607], [7.013469, 0.264181, 8.239919], [0.719422, 3.236131, 7.231996], [8.612514, 1.265421, 6.249187], [8.686126, 4.261595, 5.300091], [-0.02429, 8.214917, 14.532702], [1.644867, 6.220229, 15.452278], [1.641448, 9.230374, 16.453394], [0.070489, 7.222956, 17.461829], [7.948155, 5.243162, 18.439083], [1.644392, 8.22295, 0.989775], [0.07519, 6.250689, 2.003712], [-0.032354, 9.248228, 2.90625], [1.968191, 7.209089, 4.111483], [0.393028, 5.268339, 13.335229], [0.811112, 8.215645, 12.137229], [8.594466, 6.220834, 11.219052], [2.294934, 9.230374, 10.2166], [0.716513, 7.223155, 9.209448], [8.593173, 5.244398, 8.234259], [2.291989, 8.22295, 7.233191], [0.710362, 6.246346, 6.219089], [0.80845, 9.241063, 5.305508]]}, "relaxed_by_dft_angstrom": {"symbols": ["Mo", "Mo", "Mo", "Mo", "Mo", "Mo", "Mo", "Mo", "Mo", "Mo", "Mo", "Mo", "Mo", "Mo", "Mo", "Mo", "Mo", "Mo", "Mo", "Mo", "Mo", "Mo", "Mo", "Mo", "Mo", "Mo", "Mo", "Mo", "Mo", "Mo", "Mo", "Mo", "Mo", "Mo", "Mo", "Mo", "Mo", "Mo", "Mo", "Mo", "Mo", "Mo", "Mo", "Mo", "Pd", "Mo", "Mo", "Mo", "Mo", "Mo", "Mo", "Mo", "Mo", "Mo", "Mo", "Mo", "Mo", "Mo", "Mo", "Mo", "Mo", "Mo", "Mo", "Mo", "Mo", "Mo", "Mo", "Mo", "Mo", "Mo", "Mo", "Mo", "Mo", "Mo", "Mo", "Mo", "Mo", "Mo", "Mo", "Mo", "Mo", "Mo", "Mo", "Mo", "Mo", "Mo", "Mo", "Mo", "Mo", "Mo", "Mo", "Mo", "Mo", "Mo", "Mo", "Mo", "Mo", "Mo", "Mo", "Mo", "Mo", "Mo", "Mo", "Mo", "Mo", "Mo", "Mo", "Mo"], "cell": [[9.4533, 0.0, 0.0], [0.0, 9.964653, 0.0], [0.0, 0.0, 18.447028]], "positions": [[1.54569, 3.235065, 14.530967], [3.219329, 1.236718, 15.450604], [3.208639, 4.249258, 16.458414], [1.637409, 2.242537, 17.461911], [0.075194, 0.256656, 18.422419], [3.207235, 3.235578, 0.993333], [1.652188, 1.272462, 2.009425], [1.536253, 4.249846, 2.916365], [3.575914, 2.237997, 4.140239], [1.968191, 0.287023, 13.334997], [2.390692, 3.235065, 12.139028], [0.717054, 1.236718, 11.21939], [3.877335, 4.248996, 10.213615], [2.298973, 2.242537, 9.208083], [0.720232, 0.259421, 8.236048], [3.885335, 3.232446, 7.231731], [2.284194, 1.272462, 6.213541], [2.40013, 4.249846, 5.306602], [3.119049, 8.217003, 14.531943], [4.793369, 6.222131, 15.45127], [4.786919, 9.231492, 16.460462], [3.213089, 7.224089, 17.460678], [1.637379, 5.24381, 18.438596], [4.790324, 8.221835, 0.997706], [3.222447, 6.247311, 1.996046], [3.130378, 9.236332, 2.917786], [5.115918, 7.216316, 4.116457], [3.544643, 5.266164, 13.336037], [3.969124, 8.215432, 12.141368], [2.294761, 6.220968, 11.217758], [5.452684, 9.233066, 10.215878], [3.871819, 7.221673, 9.209086], [2.299003, 5.24381, 8.231398], [5.449079, 8.219288, 7.232573], [3.869904, 6.244735, 6.222936], [3.970105, 9.252479, 5.313424], [4.692598, 3.238753, 14.530028], [6.37102, 1.241427, 15.445327], [6.3621, 4.250745, 16.462015], [4.789782, 2.244529, 17.455227], [3.216151, 0.259421, 18.433946], [6.354309, 3.242862, 0.995556], [4.784569, 1.279253, 1.976821], [4.684921, 4.276797, 2.928107], [6.694841, 1.959918, 4.111483], [5.117772, 0.288033, 13.336102], [5.545618, 3.241233, 12.14609], [3.866076, 1.23897, 11.220522], [7.027583, 4.250745, 10.20798], [5.449625, 2.248227, 9.224774], [3.861188, 0.256656, 8.247576], [7.035374, 3.242862, 7.22741], [5.431206, 1.266945, 6.291345], [5.58943, 4.243927, 5.27666], [6.270824, 8.217578, 14.52876], [7.944381, 6.222473, 15.458907], [7.936998, 9.233066, 16.454116], [6.365339, 7.225992, 17.461884], [4.789588, 5.248809, 18.435348], [7.940603, 8.219288, 0.990393], [6.37923, 6.244698, 2.011178], [6.283254, 9.24774, 2.90872], [8.273764, 7.216316, 4.106509], [6.694841, 5.2753, 13.334997], [7.118859, 8.217578, 12.141234], [5.445302, 6.222473, 11.211088], [8.602763, 9.231492, 10.209532], [7.024343, 7.225992, 9.20811], [5.448189, 5.241291, 8.219796], [8.599358, 8.221835, 7.225261], [7.010453, 6.244698, 6.211788], [7.106428, 9.24774, 5.314246], [7.844064, 3.241233, 14.523904], [0.070307, 1.23897, 15.449473], [0.059048, 4.248996, 16.456379], [7.940057, 2.248227, 17.44522], [6.37602, 0.266797, 18.429696], [0.051047, 3.232446, 0.991236], [7.958476, 1.266945, 1.931621], [7.800252, 4.243927, 2.946306], [0.360469, 2.237997, 4.082727], [8.27191, 0.288033, 13.333893], [8.697084, 3.238753, 12.139967], [7.018662, 1.241427, 11.224667], [0.727744, 4.249258, 10.211581], [8.599901, 2.244529, 9.214767], [7.013662, 0.266797, 8.240298], [0.729148, 3.235578, 7.229633], [8.605114, 1.279253, 6.246145], [8.704762, 4.276797, 5.29486], [-0.032741, 8.215432, 14.528626], [1.641622, 6.220968, 15.452236], [1.634545, 9.22977, 16.454669], [0.064563, 7.221673, 17.460909], [7.941494, 5.241291, 18.450198], [1.63653, 8.223259, 0.992391], [0.066478, 6.244735, 2.000031], [-0.033722, 9.252479, 2.909543], [1.968191, 7.204141, 4.111483], [0.391739, 5.266164, 13.333958], [0.817334, 8.217003, 12.138051], [8.596313, 6.222131, 11.218724], [2.301837, 9.22977, 10.215325], [0.723294, 7.224089, 9.209316], [8.600095, 5.248809, 8.234647], [2.299853, 8.223259, 7.230576], [0.713936, 6.247311, 6.226921], [0.806004, 9.236332, 5.30518]]}}, {"cell": "Σ5(310) tilt boundary with one Pd", "site": "in place of one Mo, 0.1 Å from site 2, with like sites only 2.54 Å apart, 13 neighbours at 2.56–3.44 Å and the next at 4.03", "energy_from_the_grain_eV": -0.829, "k_mesh": [4, 3, 2], "energy_eV": -538496.7295437327, "stress_GPa": [[3.5878, -0.0764, 0.1919], [-0.0764, 2.2606, 0.1742], [0.1919, 0.1742, 0.418]], "total_site_moment_bohr_magnetons": 0.0, "start_made_by": "relaxation in the learned potential PET-OMat", "start_angstrom": {"symbols": ["Mo", "Mo", "Mo", "Mo", "Mo", "Mo", "Mo", "Mo", "Mo", "Mo", "Mo", "Mo", "Mo", "Mo", "Mo", "Mo", "Mo", "Mo", "Mo", "Mo", "Mo", "Mo", "Mo", "Mo", "Mo", "Mo", "Mo", "Mo", "Mo", "Mo", "Mo", "Mo", "Mo", "Mo", "Mo", "Mo", "Mo", "Mo", "Mo", "Mo", "Mo", "Mo", "Mo", "Mo", "Mo", "Mo", "Mo", "Mo", "Mo", "Mo", "Mo", "Mo", "Mo", "Mo", "Mo", "Mo", "Mo", "Mo", "Mo", "Mo", "Mo", "Pd", "Mo", "Mo", "Mo", "Mo", "Mo", "Mo", "Mo", "Mo", "Mo", "Mo", "Mo", "Mo", "Mo", "Mo", "Mo", "Mo", "Mo", "Mo", "Mo", "Mo", "Mo", "Mo", "Mo", "Mo", "Mo", "Mo", "Mo", "Mo", "Mo", "Mo", "Mo", "Mo", "Mo", "Mo", "Mo", "Mo", "Mo", "Mo", "Mo", "Mo", "Mo", "Mo", "Mo", "Mo", "Mo", "Mo"], "cell": [[9.4533, 0.0, 0.0], [0.0, 9.964653, 0.0], [0.0, 0.0, 18.447028]], "positions": [[1.552027, 3.234777, 14.533502], [3.223722, 1.243521, 15.452001], [3.219543, 4.253718, 16.458424], [1.652307, 2.247395, 17.464892], [0.078056, 0.274481, 18.433584], [3.216346, 3.249948, 0.990344], [1.663471, 1.265388, 2.007319], [1.550224, 4.264153, 2.916009], [3.551087, 2.212074, 4.101135], [1.968178, 0.286509, 13.336702], [2.383982, 3.232322, 12.138982], [0.713014, 1.235464, 11.218611], [3.868059, 4.244668, 10.214037], [2.286395, 2.235461, 9.211035], [0.70806, 0.253439, 8.231893], [3.863383, 3.22951, 7.23552], [2.27867, 1.257485, 6.22368], [2.379286, 4.241911, 5.310474], [3.128376, 8.222601, 14.532871], [4.797558, 6.225795, 15.452201], [4.796899, 9.239068, 16.460043], [3.214447, 7.2245, 17.44746], [1.646577, 5.256303, 18.433238], [4.777379, 8.206982, 0.958203], [3.22711, 6.256141, 1.995412], [3.164872, 9.232561, 2.900495], [5.099391, 7.130232, 4.157398], [3.543484, 5.266736, 13.337971], [3.962027, 8.215299, 12.141492], [2.288769, 6.219375, 11.219291], [5.44373, 9.227429, 10.215642], [3.862763, 7.219431, 9.213352], [2.285511, 5.237318, 8.238564], [5.441874, 8.219237, 7.235199], [3.859965, 6.239691, 6.228111], [3.93099, 9.222134, 5.32049], [4.703512, 3.237324, 14.534827], [6.371915, 1.241104, 15.464063], [6.369166, 4.253746, 16.461289], [4.801842, 2.244814, 17.468376], [3.231027, 0.270995, 18.440706], [6.367738, 3.252528, 0.995029], [4.816424, 1.281583, 2.012249], [4.703032, 4.276525, 2.917456], [6.697164, 2.21407, 4.087144], [5.120621, 0.289254, 13.337249], [5.535583, 3.233685, 12.139615], [3.863204, 1.236538, 11.222122], [7.020548, 4.244688, 10.213435], [5.438493, 2.23634, 9.214457], [3.860498, 0.256532, 8.241276], [7.01796, 3.222809, 7.237874], [5.431074, 1.255207, 6.236016], [5.529676, 4.232068, 5.31141], [6.277205, 8.223965, 14.533038], [7.94493, 6.226439, 15.451968], [7.946247, 9.243409, 16.453067], [6.374117, 7.23309, 17.459225], [4.800361, 5.247701, 18.438938], [7.988599, 8.218547, 0.942832], [6.381671, 6.298593, 2.010936], [6.367154, 9.235662, 2.86988], [8.27295, 7.178498, 4.133855], [6.694866, 5.26764, 13.334709], [7.113281, 8.213932, 12.1394], [5.439969, 6.21893, 11.221719], [8.594949, 9.224328, 10.209811], [7.015261, 7.21869, 9.210239], [5.439604, 5.239271, 8.236857], [8.577668, 8.216662, 7.218579], [7.005894, 6.230071, 6.223435], [7.059465, 9.23504, 5.327327], [7.851084, 3.237904, 14.530012], [0.068768, 1.244295, 15.448701], [0.066729, 4.255475, 16.455312], [7.952037, 2.252253, 17.457401], [6.379854, 0.259143, 18.464267], [0.07933, 3.262107, 0.985005], [7.994338, 1.325575, 1.97537], [7.844803, 4.270888, 2.917949], [0.391817, 2.215875, 4.10841], [8.270314, 0.285796, 13.334936], [8.686627, 3.23011, 12.1377], [7.014899, 1.23697, 11.222615], [0.717599, 4.24379, 10.210621], [8.589956, 2.233745, 9.207216], [7.013546, 0.253582, 8.240282], [0.713271, 3.226791, 7.230693], [8.567123, 1.234366, 6.212396], [8.67678, 4.237361, 5.309742], [-0.025673, 8.221725, 14.530638], [1.6453, 6.225336, 15.441309], [1.646422, 9.23981, 16.461604], [0.080867, 7.228437, 17.447427], [7.944205, 5.251064, 18.438821], [1.652103, 8.23335, 0.99634], [0.074266, 6.263473, 1.993218], [-0.029798, 9.243318, 2.901353], [1.958905, 7.203419, 4.105163], [0.393223, 5.265085, 13.33521], [0.81057, 8.21372, 12.139168], [8.591516, 6.218112, 11.219813], [2.29134, 9.226496, 10.214634], [0.71077, 7.217516, 9.211789], [8.589729, 5.240269, 8.233671], [2.280868, 8.213126, 7.235376], [0.710389, 6.237581, 6.223485], [0.798694, 9.227606, 5.298475]]}, "relaxed_by_dft_angstrom": {"symbols": ["Mo", "Mo", "Mo", "Mo", "Mo", "Mo", "Mo", "Mo", "Mo", "Mo", "Mo", "Mo", "Mo", "Mo", "Mo", "Mo", "Mo", "Mo", "Mo", "Mo", "Mo", "Mo", "Mo", "Mo", "Mo", "Mo", "Mo", "Mo", "Mo", "Mo", "Mo", "Mo", "Mo", "Mo", "Mo", "Mo", "Mo", "Mo", "Mo", "Mo", "Mo", "Mo", "Mo", "Mo", "Mo", "Mo", "Mo", "Mo", "Mo", "Mo", "Mo", "Mo", "Mo", "Mo", "Mo", "Mo", "Mo", "Mo", "Mo", "Mo", "Mo", "Pd", "Mo", "Mo", "Mo", "Mo", "Mo", "Mo", "Mo", "Mo", "Mo", "Mo", "Mo", "Mo", "Mo", "Mo", "Mo", "Mo", "Mo", "Mo", "Mo", "Mo", "Mo", "Mo", "Mo", "Mo", "Mo", "Mo", "Mo", "Mo", "Mo", "Mo", "Mo", "Mo", "Mo", "Mo", "Mo", "Mo", "Mo", "Mo", "Mo", "Mo", "Mo", "Mo", "Mo", "Mo", "Mo", "Mo"], "cell": [[9.4533, 0.0, 0.0], [0.0, 9.964653, 0.0], [0.0, 0.0, 18.447028]], "positions": [[1.55286, 3.240064, 14.537903], [3.224453, 1.248701, 15.452199], [3.215226, 4.257623, 16.455952], [1.648573, 2.251223, 17.466955], [0.075019, 0.27907, 18.433934], [3.211474, 3.257085, 0.992452], [1.668256, 1.263656, 2.007876], [1.55096, 4.26802, 2.917097], [3.544952, 2.213812, 4.098256], [1.964904, 0.290397, 13.337501], [2.386518, 3.23142, 12.141352], [0.711848, 1.23365, 11.215346], [3.870386, 4.242621, 10.213634], [2.290078, 2.233075, 9.211472], [0.712603, 0.252147, 8.227689], [3.867655, 3.224527, 7.233125], [2.277108, 1.259565, 6.219606], [2.376863, 4.241091, 5.308351], [3.128743, 8.227932, 14.532781], [4.797461, 6.228599, 15.453125], [4.793465, 9.244647, 16.454679], [3.211861, 7.230288, 17.447009], [1.642842, 5.260769, 18.434902], [4.770847, 8.216783, 0.960735], [3.229005, 6.265696, 1.983615], [3.165925, 9.235248, 2.90312], [5.106274, 7.096707, 4.176908], [3.540074, 5.270525, 13.340297], [3.967354, 8.212855, 12.145713], [2.286418, 6.215677, 11.218241], [5.446947, 9.226154, 10.217246], [3.868711, 7.219445, 9.211528], [2.28533, 5.239238, 8.242749], [5.452063, 8.216928, 7.232654], [3.857052, 6.232326, 6.231555], [3.947909, 9.219156, 5.305552], [4.702171, 3.240876, 14.531455], [6.373253, 1.244726, 15.468991], [6.365328, 4.260536, 16.455503], [4.797007, 2.246214, 17.468746], [3.226812, 0.273147, 18.441476], [6.358084, 3.263364, 0.997378], [4.83119, 1.275644, 2.018422], [4.701681, 4.289485, 2.921199], [6.682908, 2.179509, 4.074105], [5.119015, 0.292972, 13.334831], [5.537698, 3.234203, 12.139324], [3.862159, 1.232581, 11.218412], [7.023732, 4.242448, 10.212348], [5.442894, 2.234122, 9.216482], [3.862705, 0.254777, 8.236169], [7.021114, 3.222148, 7.237574], [5.423875, 1.255678, 6.237879], [5.530017, 4.216229, 5.311148], [6.273722, 8.226232, 14.528077], [7.944527, 6.22921, 15.453434], [7.9435, 9.247724, 16.447765], [6.369666, 7.240094, 17.457409], [4.796293, 5.250826, 18.437707], [7.978901, 8.22311, 0.943574], [6.382403, 6.310702, 2.004141], [6.387344, 9.220361, 2.880281], [8.274174, 7.164799, 4.145931], [6.693967, 5.268534, 13.329611], [7.117666, 8.214306, 12.143022], [5.437574, 6.216692, 11.21895], [8.599323, 9.219607, 10.209586], [7.019246, 7.216813, 9.211367], [5.440175, 5.236842, 8.237745], [8.58675, 8.217819, 7.214836], [6.999345, 6.222412, 6.228021], [7.067503, 9.225898, 5.344643], [7.84692, 3.240607, 14.526092], [0.074027, 1.250782, 15.448332], [0.0633, 4.257673, 16.45266], [7.948158, 2.257144, 17.455069], [6.375617, 0.269257, 18.466686], [0.073564, 3.263854, 0.98902], [7.99117, 1.318627, 1.964569], [7.838827, 4.267063, 2.920707], [0.384218, 2.223438, 4.105319], [8.269312, 0.291028, 13.334841], [8.690119, 3.22821, 12.139308], [7.014687, 1.235667, 11.22308], [0.72046, 4.242253, 10.212288], [8.592902, 2.23012, 9.207965], [7.018171, 0.257162, 8.245359], [0.718179, 3.224409, 7.230351], [8.565728, 1.236899, 6.203986], [8.668698, 4.22952, 5.307427], [-0.031176, 8.226578, 14.529174], [1.646988, 6.229739, 15.442363], [1.642377, 9.242894, 16.459137], [0.076015, 7.232514, 17.447317], [7.94256, 5.256046, 18.440607], [1.645642, 8.238499, 0.999691], [0.070944, 6.267534, 1.992868], [-0.052465, 9.242434, 2.91406], [1.966513, 7.18931, 4.109389], [0.392514, 5.262106, 13.331564], [0.815114, 8.212839, 12.141705], [8.591096, 6.215035, 11.218856], [2.2945, 9.224199, 10.217805], [0.716565, 7.21533, 9.213001], [8.590088, 5.237527, 8.23467], [2.285306, 8.214048, 7.233414], [0.711512, 6.234535, 6.222818], [0.82388, 9.226561, 5.28996]]}}, {"cell": "Σ5(310) tilt boundary with one Pd", "site": "in place of one Mo, 0.1 Å from site 3, 13 neighbours at 2.67–3.20 Å and the next at 4.08", "energy_from_the_grain_eV": -0.585, "k_mesh": [4, 3, 2], "energy_eV": -538496.4856895122, "stress_GPa": [[3.565, -0.0565, -0.0169], [-0.0565, 2.1169, 0.2314], [-0.0169, 0.2314, 0.3538]], "total_site_moment_bohr_magnetons": 0.0, "start_made_by": "relaxation in the learned potential PET-OMat", "start_angstrom": {"symbols": ["Mo", "Mo", "Mo", "Mo", "Mo", "Mo", "Mo", "Mo", "Mo", "Mo", "Mo", "Mo", "Mo", "Mo", "Mo", "Mo", "Mo", "Mo", "Mo", "Mo", "Mo", "Mo", "Mo", "Mo", "Mo", "Mo", "Mo", "Mo", "Mo", "Mo", "Mo", "Mo", "Mo", "Mo", "Mo", "Mo", "Mo", "Mo", "Mo", "Mo", "Mo", "Mo", "Pd", "Mo", "Mo", "Mo", "Mo", "Mo", "Mo", "Mo", "Mo", "Mo", "Mo", "Mo", "Mo", "Mo", "Mo", "Mo", "Mo", "Mo", "Mo", "Mo", "Mo", "Mo", "Mo", "Mo", "Mo", "Mo", "Mo", "Mo", "Mo", "Mo", "Mo", "Mo", "Mo", "Mo", "Mo", "Mo", "Mo", "Mo", "Mo", "Mo", "Mo", "Mo", "Mo", "Mo", "Mo", "Mo", "Mo", "Mo", "Mo", "Mo", "Mo", "Mo", "Mo", "Mo", "Mo", "Mo", "Mo", "Mo", "Mo", "Mo", "Mo", "Mo", "Mo", "Mo", "Mo", "Mo"], "cell": [[9.4533, 0.0, 0.0], [0.0, 9.964653, 0.0], [0.0, 0.0, 18.447028]], "positions": [[1.550986, 3.239057, 14.530189], [3.21739, 1.247649, 15.454487], [3.214205, 4.263326, 16.450201], [1.64057, 2.252739, 17.455283], [0.067749, 0.275435, 18.443612], [3.178732, 3.29489, 0.953185], [1.670428, 1.280117, 1.988628], [1.5492, 4.252032, 2.905108], [3.535656, 2.176103, 4.190551], [1.970716, 0.286036, 13.337185], [2.389378, 3.230013, 12.138527], [0.717926, 1.234583, 11.221047], [3.875677, 4.241331, 10.213457], [2.295381, 2.232589, 9.211082], [0.716876, 0.251482, 8.239299], [3.875666, 3.226368, 7.234153], [2.29172, 1.25402, 6.229589], [2.399168, 4.223496, 5.294958], [3.12798, 8.225378, 14.536524], [4.791528, 6.229297, 15.44793], [4.788363, 9.242277, 16.458039], [3.219031, 7.236332, 17.465818], [1.633379, 5.270911, 18.427964], [4.779158, 8.254229, 1.000464], [3.232979, 6.250589, 2.010131], [3.076037, 9.230866, 2.946907], [5.122536, 7.186647, 4.106474], [3.545339, 5.266546, 13.333534], [3.966025, 8.21255, 12.141137], [2.294367, 6.215337, 11.219105], [5.451135, 9.224544, 10.21528], [3.871835, 7.215132, 9.215165], [2.298072, 5.232091, 8.233845], [5.451768, 8.207106, 7.238931], [3.871595, 6.231374, 6.235793], [3.953056, 9.201106, 5.321673], [4.702037, 3.237036, 14.539045], [6.366098, 1.247822, 15.448139], [6.364246, 4.262304, 16.445907], [4.794599, 2.245279, 17.484059], [3.202391, 0.263014, 18.425069], [6.400401, 3.293972, 0.94174], [4.829752, 1.345083, 1.978147], [4.704569, 4.200703, 2.883599], [6.721841, 2.235064, 4.160234], [5.120042, 0.287609, 13.335852], [5.539881, 3.230955, 12.139661], [3.869119, 1.234464, 11.220065], [7.025738, 4.241813, 10.212266], [5.447677, 2.233359, 9.208255], [3.871715, 0.250828, 8.238088], [7.024878, 3.231405, 7.23051], [5.440632, 1.25026, 6.220707], [5.538287, 4.249282, 5.29456], [6.275303, 8.223582, 14.533456], [7.942791, 6.230055, 15.445496], [7.947545, 9.234822, 16.451057], [6.366387, 7.232806, 17.460988], [4.791291, 5.267447, 18.432299], [7.931315, 8.230648, 1.000379], [6.369043, 6.25932, 2.00139], [6.241865, 9.222595, 2.947836], [8.273624, 7.189927, 4.109232], [6.695068, 5.26826, 13.332478], [7.116855, 8.213347, 12.14003], [5.444802, 6.216922, 11.218589], [8.601485, 9.225559, 10.211717], [7.02356, 7.215965, 9.212262], [5.448929, 5.23186, 8.23492], [8.600272, 8.208253, 7.232905], [7.023081, 6.236605, 6.226847], [7.106362, 9.217144, 5.296357], [7.849897, 3.240102, 14.528796], [0.065817, 1.245856, 15.452932], [0.063355, 4.25887, 16.455931], [7.945567, 2.252137, 17.453541], [6.397858, 0.246818, 18.396946], [0.061101, 3.244179, 0.987549], [7.908776, 1.272378, 1.987793], [7.845513, 4.246473, 2.903843], [0.394801, 2.209803, 4.101954], [8.270945, 0.286736, 13.335151], [8.691048, 3.230243, 12.136184], [7.019699, 1.234961, 11.219119], [0.723542, 4.241354, 10.212066], [8.596971, 2.234043, 9.209272], [7.021629, 0.254484, 8.233143], [0.721426, 3.227788, 7.232323], [8.595722, 1.254668, 6.22201], [8.698988, 4.248354, 5.30076], [-0.025332, 8.222417, 14.528247], [1.64174, 6.230948, 15.444354], [1.633958, 9.23765, 16.456476], [0.066245, 7.240652, 17.460197], [7.94946, 5.266933, 18.425898], [1.633551, 8.234774, 0.999745], [0.07055, 6.257335, 1.998085], [-0.041897, 9.257553, 2.914781], [1.96455, 7.181626, 4.119136], [0.393298, 5.266343, 13.334097], [0.815358, 8.212048, 12.140134], [8.595932, 6.217102, 11.218731], [2.299676, 9.224379, 10.214666], [0.720467, 7.215666, 9.213506], [8.59943, 5.23445, 8.233892], [2.293732, 8.206223, 7.239306], [0.720434, 6.235501, 6.233209], [0.804874, 9.219023, 5.308948]]}, "relaxed_by_dft_angstrom": {"symbols": ["Mo", "Mo", "Mo", "Mo", "Mo", "Mo", "Mo", "Mo", "Mo", "Mo", "Mo", "Mo", "Mo", "Mo", "Mo", "Mo", "Mo", "Mo", "Mo", "Mo", "Mo", "Mo", "Mo", "Mo", "Mo", "Mo", "Mo", "Mo", "Mo", "Mo", "Mo", "Mo", "Mo", "Mo", "Mo", "Mo", "Mo", "Mo", "Mo", "Mo", "Mo", "Mo", "Pd", "Mo", "Mo", "Mo", "Mo", "Mo", "Mo", "Mo", "Mo", "Mo", "Mo", "Mo", "Mo", "Mo", "Mo", "Mo", "Mo", "Mo", "Mo", "Mo", "Mo", "Mo", "Mo", "Mo", "Mo", "Mo", "Mo", "Mo", "Mo", "Mo", "Mo", "Mo", "Mo", "Mo", "Mo", "Mo", "Mo", "Mo", "Mo", "Mo", "Mo", "Mo", "Mo", "Mo", "Mo", "Mo", "Mo", "Mo", "Mo", "Mo", "Mo", "Mo", "Mo", "Mo", "Mo", "Mo", "Mo", "Mo", "Mo", "Mo", "Mo", "Mo", "Mo", "Mo", "Mo", "Mo"], "cell": [[9.4533, 0.0, 0.0], [0.0, 9.964653, 0.0], [0.0, 0.0, 18.447028]], "positions": [[1.546667, 3.244244, 14.527172], [3.215928, 1.251348, 15.455171], [3.21118, 4.264629, 16.447865], [1.637989, 2.260091, 17.452947], [0.071529, 0.279489, 18.441083], [3.169013, 3.297271, 0.958223], [1.674214, 1.28906, 1.986567], [1.549796, 4.248431, 2.908747], [3.550701, 2.142266, 4.201637], [1.96777, 0.285067, 13.335644], [2.391604, 3.229253, 12.140454], [0.715317, 1.233304, 11.222351], [3.878206, 4.238842, 10.213602], [2.299211, 2.2292, 9.21028], [0.718836, 0.248919, 8.242934], [3.882794, 3.223647, 7.232091], [2.285043, 1.249377, 6.231217], [2.405073, 4.20498, 5.28734], [3.130283, 8.227597, 14.538301], [4.794007, 6.233018, 15.44703], [4.785064, 9.247527, 16.460374], [3.215655, 7.238252, 17.467266], [1.630664, 5.274425, 18.427594], [4.775513, 8.265673, 1.002984], [3.233171, 6.249473, 2.010646], [3.081387, 9.239379, 2.954013], [5.124384, 7.187979, 4.096439], [3.5421, 5.26823, 13.333761], [3.967967, 8.212085, 12.144022], [2.293347, 6.211947, 11.216829], [5.452494, 9.222178, 10.215561], [3.873106, 7.212796, 9.214782], [2.300308, 5.228216, 8.228511], [5.453812, 8.202045, 7.238157], [3.868948, 6.228457, 6.234215], [3.951078, 9.192192, 5.320333], [4.698729, 3.238023, 14.5418], [6.363819, 1.252892, 15.446523], [6.360868, 4.264269, 16.442996], [4.794871, 2.249464, 17.483703], [3.203658, 0.267625, 18.43221], [6.388544, 3.299012, 0.952926], [4.845346, 1.360466, 1.954584], [4.703828, 4.186906, 2.884073], [6.735183, 2.219377, 4.153985], [5.118061, 0.28499, 13.333417], [5.540238, 3.231443, 12.140836], [3.867026, 1.230914, 11.218886], [7.02722, 4.239347, 10.213481], [5.451448, 2.232094, 9.208961], [3.874581, 0.249082, 8.235612], [7.028133, 3.231229, 7.230598], [5.437072, 1.243342, 6.21771], [5.53593, 4.246813, 5.295381], [6.275943, 8.228429, 14.53552], [7.943935, 6.233839, 15.44614], [7.942719, 9.238963, 16.449569], [6.361637, 7.231558, 17.461441], [4.789923, 5.273177, 18.435449], [7.928589, 8.236421, 1.001642], [6.372518, 6.262589, 2.001017], [6.2305, 9.227748, 2.964526], [8.27087, 7.191829, 4.109245], [6.691752, 5.271493, 13.330954], [7.119268, 8.214266, 12.144606], [5.443685, 6.214997, 11.216498], [8.601959, 9.223448, 10.213277], [7.025502, 7.215243, 9.212839], [5.451705, 5.231159, 8.23394], [8.60281, 8.204853, 7.233387], [7.021466, 6.232103, 6.227986], [7.10347, 9.218697, 5.298574], [7.846024, 3.243982, 14.526774], [0.065508, 1.250226, 15.453957], [0.058315, 4.263582, 16.452906], [7.941586, 2.255546, 17.45364], [6.403285, 0.249015, 18.395072], [0.052474, 3.248022, 0.980438], [7.911438, 1.277479, 1.988893], [7.846066, 4.246186, 2.905616], [0.397117, 2.19929, 4.100141], [8.269565, 0.287859, 13.331692], [8.692942, 3.231667, 12.137223], [7.016509, 1.233887, 11.219474], [0.725446, 4.24047, 10.214487], [8.600542, 2.233799, 9.211077], [7.024397, 0.254723, 8.234108], [0.727411, 3.22945, 7.233033], [8.595556, 1.253727, 6.229991], [8.710073, 4.239681, 5.297646], [-0.024944, 8.222586, 14.528963], [1.644121, 6.232007, 15.445759], [1.62953, 9.24099, 16.450106], [0.065728, 7.245566, 17.461024], [7.946574, 5.270307, 18.425534], [1.63402, 8.238852, 1.002759], [0.071909, 6.260471, 1.994259], [-0.042715, 9.250927, 2.914348], [1.961626, 7.184431, 4.120486], [0.388994, 5.275265, 13.334962], [0.817724, 8.210375, 12.144048], [8.593542, 6.214884, 11.215165], [2.300156, 9.22191, 10.214828], [0.721012, 7.213449, 9.213937], [8.601885, 5.233691, 8.230975], [2.294912, 8.202879, 7.239557], [0.720695, 6.234958, 6.229063], [0.797786, 9.217692, 5.309741]]}}, {"cell": "clean Σ5(210) tilt boundary", "k_mesh": [4, 5, 2], "energy_eV": -417259.3642981963, "stress_GPa": [[2.1112, -0.0, -0.0], [-0.0, 2.8849, 0.6803], [-0.0, 0.6803, 0.0646]], "total_site_moment_bohr_magnetons": 0.0, "start_made_by": "relaxation in the learned potential PET-OMat", "start_angstrom": {"symbols": ["Mo", "Mo", "Mo", "Mo", "Mo", "Mo", "Mo", "Mo", "Mo", "Mo", "Mo", "Mo", "Mo", "Mo", "Mo", "Mo", "Mo", "Mo", "Mo", "Mo", "Mo", "Mo", "Mo", "Mo", "Mo", "Mo", "Mo", "Mo", "Mo", "Mo", "Mo", "Mo", "Mo", "Mo", "Mo", "Mo", "Mo", "Mo", "Mo", "Mo", "Mo", "Mo", "Mo", "Mo", "Mo", "Mo", "Mo", "Mo", "Mo", "Mo", "Mo", "Mo", "Mo", "Mo", "Mo", "Mo", "Mo", "Mo", "Mo", "Mo", "Mo", "Mo", "Mo", "Mo", "Mo", "Mo", "Mo", "Mo", "Mo", "Mo", "Mo", "Mo", "Mo", "Mo", "Mo", "Mo", "Mo", "Mo", "Mo", "Mo", "Mo", "Mo", "Mo", "Mo"], "cell": [[9.4533, 0.0, 0.0], [0.0, 7.046074, -0.0], [0.0, -3.053299, 20.233088]], "positions": [[2.997783, 3.640136, 15.778866], [1.420515, 1.489416, 16.31053], [2.972782, -0.55738, 17.06934], [1.408091, 4.330616, 17.81642], [2.986838, 2.212335, 18.487894], [1.411616, 0.116367, 19.184777], [2.984653, -1.9943, 19.892651], [1.409103, 5.977842, 0.371061], [2.987166, 3.867176, 1.078935], [1.411288, 1.771207, 1.775817], [2.983641, -0.347074, 2.447291], [1.397232, 4.540922, 3.194372], [2.996065, 2.494126, 3.953182], [1.422233, 0.343406, 4.484846], [1.345103, -1.209489, 15.034734], [1.476311, 3.193314, 13.77445], [9.368434, 0.974636, 13.608447], [1.586668, -1.137845, 12.573951], [9.403434, 3.758377, 11.776877], [1.529087, 1.619054, 11.233586], [9.423526, -0.430827, 10.546249], [1.545776, 4.414369, 9.717463], [9.406837, 2.364488, 9.030125], [1.525684, 0.225165, 8.486834], [0.011118, 5.121387, 7.689761], [1.490684, 3.008906, 6.655264], [9.354061, 0.790228, 6.489261], [2.920653, 5.193031, 5.228978], [6.148883, 3.640136, 15.778866], [4.571615, 1.489416, 16.31053], [6.123882, -0.55738, 17.06934], [4.559191, 4.330616, 17.81642], [6.137938, 2.212335, 18.487894], [4.562716, 0.116367, 19.184777], [6.135753, -1.9943, 19.892651], [4.560203, 5.977842, 0.371061], [6.138266, 3.867176, 1.078935], [4.562388, 1.771207, 1.775817], [6.134741, -0.347074, 2.447291], [4.548332, 4.540922, 3.194372], [6.147165, 2.494126, 3.953182], [4.573333, 0.343406, 4.484846], [4.496203, -1.209489, 15.034734], [4.627411, 3.193314, 13.77445], [3.066234, 0.974636, 13.608447], [4.737768, -1.137845, 12.573951], [3.101234, 3.758377, 11.776877], [4.680187, 1.619054, 11.233586], [3.121326, -0.430827, 10.546249], [4.696876, 4.414369, 9.717463], [3.104637, 2.364488, 9.030125], [4.676784, 0.225165, 8.486834], [3.162218, 5.121387, 7.689761], [4.641784, 3.008906, 6.655264], [3.051861, 0.790228, 6.489261], [6.071753, 5.193031, 5.228978], [9.299983, 3.640136, 15.778866], [7.722715, 1.489416, 16.31053], [9.274982, -0.55738, 17.06934], [7.710291, 4.330616, 17.81642], [9.289038, 2.212335, 18.487894], [7.713816, 0.116367, 19.184777], [9.286853, -1.9943, 19.892651], [7.711303, 5.977842, 0.371061], [9.289366, 3.867176, 1.078935], [7.713488, 1.771207, 1.775817], [9.285841, -0.347074, 2.447291], [7.699432, 4.540922, 3.194372], [9.298265, 2.494126, 3.953182], [7.724433, 0.343406, 4.484846], [7.647303, -1.209489, 15.034734], [7.778511, 3.193314, 13.77445], [6.217334, 0.974636, 13.608447], [7.888868, -1.137845, 12.573951], [6.252334, 3.758377, 11.776877], [7.831287, 1.619054, 11.233586], [6.272426, -0.430827, 10.546249], [7.847976, 4.414369, 9.717463], [6.255737, 2.364488, 9.030125], [7.827884, 0.225165, 8.486834], [6.313318, 5.121387, 7.689761], [7.792884, 3.008906, 6.655264], [6.202961, 0.790228, 6.489261], [9.222853, 5.193031, 5.228978]]}, "relaxed_by_dft_angstrom": {"symbols": ["Mo", "Mo", "Mo", "Mo", "Mo", "Mo", "Mo", "Mo", "Mo", "Mo", "Mo", "Mo", "Mo", "Mo", "Mo", "Mo", "Mo", "Mo", "Mo", "Mo", "Mo", "Mo", "Mo", "Mo", "Mo", "Mo", "Mo", "Mo", "Mo", "Mo", "Mo", "Mo", "Mo", "Mo", "Mo", "Mo", "Mo", "Mo", "Mo", "Mo", "Mo", "Mo", "Mo", "Mo", "Mo", "Mo", "Mo", "Mo", "Mo", "Mo", "Mo", "Mo", "Mo", "Mo", "Mo", "Mo", "Mo", "Mo", "Mo", "Mo", "Mo", "Mo", "Mo", "Mo", "Mo", "Mo", "Mo", "Mo", "Mo", "Mo", "Mo", "Mo", "Mo", "Mo", "Mo", "Mo", "Mo", "Mo", "Mo", "Mo", "Mo", "Mo", "Mo", "Mo"], "cell": [[9.4533, 0.0, 0.0], [0.0, 7.046074, 0.0], [0.0, -3.053299, 20.233088]], "positions": [[2.954539, 3.603822, 15.80185], [1.395892, 1.450351, 16.31299], [2.915157, -0.58458, 17.067866], [1.364966, 4.325785, 17.814678], [2.950247, 2.198098, 18.488725], [1.375812, 0.106427, 19.184645], [2.944017, -1.994581, 19.902513], [1.368467, 5.978123, 0.361198], [2.951362, 3.877115, 1.079066], [1.374697, 1.785444, 1.774987], [2.940516, -0.342243, 2.449033], [1.339607, 4.568123, 3.195846], [2.971442, 2.533191, 3.950722], [1.378989, 0.37972, 4.461862], [1.226199, -1.214053, 15.004457], [1.498674, 3.257589, 13.785637], [9.393061, 1.011698, 13.588055], [1.709827, -1.13447, 12.574357], [9.481789, 3.753177, 11.771745], [1.596245, 1.622353, 11.228971], [9.508416, -0.436899, 10.548384], [1.630666, 4.420441, 9.715327], [9.473995, 2.361189, 9.034741], [1.604039, 0.230365, 8.491966], [0.134277, 5.118012, 7.689355], [1.515311, 2.971844, 6.675657], [9.376424, 0.725953, 6.478075], [2.801749, 5.197595, 5.259254], [6.105639, 3.603822, 15.80185], [4.546992, 1.450351, 16.31299], [6.066257, -0.58458, 17.067866], [4.516066, 4.325785, 17.814678], [6.101347, 2.198098, 18.488725], [4.526912, 0.106427, 19.184645], [6.095117, -1.994581, 19.902513], [4.519567, 5.978123, 0.361198], [6.102462, 3.877115, 1.079066], [4.525797, 1.785444, 1.774987], [6.091616, -0.342243, 2.449033], [4.490707, 4.568123, 3.195846], [6.122542, 2.533191, 3.950722], [4.530089, 0.37972, 4.461862], [4.377299, -1.214053, 15.004457], [4.649774, 3.257589, 13.785637], [3.090861, 1.011698, 13.588055], [4.860927, -1.13447, 12.574357], [3.179589, 3.753177, 11.771745], [4.747345, 1.622353, 11.228971], [3.206216, -0.436899, 10.548384], [4.781766, 4.420441, 9.715327], [3.171795, 2.361189, 9.034741], [4.755139, 0.230365, 8.491966], [3.285377, 5.118012, 7.689355], [4.666411, 2.971844, 6.675657], [3.074224, 0.725953, 6.478075], [5.952849, 5.197595, 5.259254], [9.256739, 3.603822, 15.80185], [7.698092, 1.450351, 16.31299], [9.217357, -0.58458, 17.067866], [7.667166, 4.325785, 17.814678], [9.252447, 2.198098, 18.488725], [7.678012, 0.106427, 19.184645], [9.246217, -1.994581, 19.902513], [7.670667, 5.978123, 0.361198], [9.253562, 3.877115, 1.079066], [7.676897, 1.785444, 1.774987], [9.242716, -0.342243, 2.449033], [7.641807, 4.568123, 3.195846], [9.273642, 2.533191, 3.950722], [7.681189, 0.37972, 4.461862], [7.528399, -1.214053, 15.004457], [7.800874, 3.257589, 13.785637], [6.241961, 1.011698, 13.588055], [8.012027, -1.13447, 12.574357], [6.330689, 3.753177, 11.771745], [7.898445, 1.622353, 11.228971], [6.357316, -0.436899, 10.548384], [7.932866, 4.420441, 9.715327], [6.322895, 2.361189, 9.034741], [7.906239, 0.230365, 8.491966], [6.436477, 5.118012, 7.689355], [7.817511, 2.971844, 6.675657], [6.225324, 0.725953, 6.478075], [9.103949, 5.197595, 5.259254]]}}, {"cell": "Σ5(210) tilt boundary with one Pd", "site": "in place of one Mo, 0.2 Å from site 1, 12 neighbours at 2.56–3.16 Å and the next at 4.17", "energy_from_the_grain_eV": -1.634, "k_mesh": [4, 5, 2], "energy_eV": -419278.19271545304, "stress_GPa": [[2.3733, 0.0672, -0.2354], [0.0672, 2.842, 0.2317], [-0.2354, 0.2317, 0.5228]], "total_site_moment_bohr_magnetons": 0.0, "start_made_by": "relaxation in the learned potential PET-OMat", "start_angstrom": {"symbols": ["Mo", "Mo", "Mo", "Mo", "Mo", "Mo", "Mo", "Mo", "Mo", "Mo", "Mo", "Mo", "Mo", "Mo", "Mo", "Mo", "Mo", "Mo", "Mo", "Mo", "Mo", "Mo", "Mo", "Mo", "Mo", "Mo", "Pd", "Mo", "Mo", "Mo", "Mo", "Mo", "Mo", "Mo", "Mo", "Mo", "Mo", "Mo", "Mo", "Mo", "Mo", "Mo", "Mo", "Mo", "Mo", "Mo", "Mo", "Mo", "Mo", "Mo", "Mo", "Mo", "Mo", "Mo", "Mo", "Mo", "Mo", "Mo", "Mo", "Mo", "Mo", "Mo", "Mo", "Mo", "Mo", "Mo", "Mo", "Mo", "Mo", "Mo", "Mo", "Mo", "Mo", "Mo", "Mo", "Mo", "Mo", "Mo", "Mo", "Mo", "Mo", "Mo", "Mo", "Mo"], "cell": [[9.4533, 0.0, 0.0], [0.0, 7.046074, 0.0], [0.0, -3.053299, 20.233088]], "positions": [[2.946854, 3.579232, 15.818418], [1.385554, 1.423697, 16.317373], [2.890935, -0.615569, 17.082924], [1.345101, 4.296528, 17.828032], [2.930426, 2.166201, 18.498419], [1.353274, 0.075707, 19.194547], [2.918787, -2.028807, 19.915289], [1.340617, 5.940324, 0.377629], [2.921618, 3.842415, 1.085983], [1.345191, 1.746652, 1.78586], [2.916323, -0.383044, 2.453298], [1.299386, 4.523814, 3.220945], [2.930957, 2.485314, 3.94474], [1.366242, 0.328154, 4.457288], [1.187122, -1.220881, 15.002287], [1.519155, 3.269545, 13.793705], [9.421332, 1.02435, 13.585012], [1.766989, -1.117489, 12.581701], [9.527281, 3.762587, 11.767822], [1.638929, 1.644503, 11.231912], [9.561391, -0.406665, 10.550795], [1.68288, 4.445423, 9.718324], [9.521968, 2.391267, 8.975179], [1.664214, 0.269386, 8.528406], [0.225262, 5.21065, 7.728671], [1.529707, 3.159088, 6.700155], [9.375228, 0.861043, 6.488879], [2.735587, 5.199459, 5.268087], [6.099206, 3.581185, 15.81827], [4.537078, 1.423494, 16.318745], [6.044167, -0.614599, 17.081393], [4.497535, 4.29799, 17.824954], [6.080643, 2.166007, 18.49824], [4.506086, 0.074515, 19.195752], [6.070684, -2.030372, 19.911128], [4.491963, 5.941249, 0.370661], [6.074851, 3.842669, 1.086537], [4.496333, 1.747802, 1.784229], [6.049732, -0.38279, 2.45406], [4.454405, 4.531428, 3.209448], [6.091268, 2.499633, 3.942115], [4.50474, 0.354613, 4.501468], [4.336112, -1.221762, 15.005067], [4.671634, 3.262358, 13.793742], [3.118814, 1.021998, 13.597636], [4.925864, -1.121252, 12.590343], [3.222926, 3.772144, 11.783823], [4.792584, 1.637894, 11.237232], [3.271262, -0.421064, 10.560763], [4.841265, 4.441025, 9.725865], [3.218656, 2.390975, 9.046932], [4.800324, 0.26173, 8.47865], [3.37232, 5.182656, 7.70849], [4.680462, 3.007561, 6.712693], [3.061629, 0.818077, 6.487737], [5.875584, 5.224467, 5.284205], [9.249634, 3.580071, 15.819532], [7.689025, 1.42473, 16.318501], [9.194115, -0.615519, 17.080933], [7.648657, 4.297974, 17.827723], [9.2317, 2.163558, 18.501899], [7.657403, 0.075406, 19.196487], [9.222336, -2.028847, 19.915042], [7.645035, 5.9428, 0.377292], [9.223784, 3.83876, 1.104038], [7.648907, 1.74942, 1.785779], [9.214728, -0.368902, 2.471357], [7.609713, 4.530508, 3.228639], [9.242946, 2.489978, 3.996863], [7.635322, 0.340664, 4.446788], [7.488583, -1.218516, 15.00077], [7.823806, 3.268899, 13.794486], [6.271194, 1.023066, 13.597766], [8.077039, -1.12565, 12.579613], [6.375676, 3.76441, 11.779354], [7.948675, 1.639403, 11.234239], [6.403881, -0.423348, 10.563968], [7.996086, 4.433802, 9.719323], [6.383804, 2.376926, 9.033835], [7.938841, 0.247911, 8.531365], [6.529083, 5.167046, 7.71547], [7.793645, 3.173383, 6.265729], [6.261121, 0.816496, 6.488214], [9.040013, 5.247506, 5.270965]]}, "relaxed_by_dft_angstrom": {"symbols": ["Mo", "Mo", "Mo", "Mo", "Mo", "Mo", "Mo", "Mo", "Mo", "Mo", "Mo", "Mo", "Mo", "Mo", "Mo", "Mo", "Mo", "Mo", "Mo", "Mo", "Mo", "Mo", "Mo", "Mo", "Mo", "Mo", "Pd", "Mo", "Mo", "Mo", "Mo", "Mo", "Mo", "Mo", "Mo", "Mo", "Mo", "Mo", "Mo", "Mo", "Mo", "Mo", "Mo", "Mo", "Mo", "Mo", "Mo", "Mo", "Mo", "Mo", "Mo", "Mo", "Mo", "Mo", "Mo", "Mo", "Mo", "Mo", "Mo", "Mo", "Mo", "Mo", "Mo", "Mo", "Mo", "Mo", "Mo", "Mo", "Mo", "Mo", "Mo", "Mo", "Mo", "Mo", "Mo", "Mo", "Mo", "Mo", "Mo", "Mo", "Mo", "Mo", "Mo", "Mo"], "cell": [[9.4533, 0.0, 0.0], [0.0, 7.046074, 0.0], [0.0, -3.053299, 20.233088]], "positions": [[2.953837, 3.567128, 15.822388], [1.387428, 1.413201, 16.316348], [2.893484, -0.623854, 17.081365], [1.347601, 4.283673, 17.832301], [2.930109, 2.153391, 18.501064], [1.353495, 0.062504, 19.193675], [2.917542, -2.044548, 19.912873], [1.341876, 5.924699, 0.384023], [2.918834, 3.825198, 1.088357], [1.343084, 1.722828, 1.787156], [2.915016, -0.397295, 2.462353], [1.309452, 4.492537, 3.230477], [2.920303, 2.452097, 3.935873], [1.379328, 0.295106, 4.486433], [1.201415, -1.240573, 15.0018], [1.52738, 3.257144, 13.791959], [9.4112, 1.02514, 13.568516], [1.7295, -1.096355, 12.573426], [9.523559, 3.791397, 11.76627], [1.635107, 1.664985, 11.220114], [9.55112, -0.383413, 10.529738], [1.681245, 4.460689, 9.71565], [9.523914, 2.419354, 8.979157], [1.665267, 0.290336, 8.496753], [0.211206, 5.232948, 7.71378], [1.533427, 3.169018, 6.666291], [9.381297, 0.936245, 6.494342], [2.771543, 5.189997, 5.26515], [6.107822, 3.569765, 15.825032], [4.540354, 1.414618, 16.316546], [6.04898, -0.623372, 17.079361], [4.500371, 4.286995, 17.829831], [6.080908, 2.153307, 18.501865], [4.505642, 0.062307, 19.193462], [6.068564, -2.04546, 19.911863], [4.493382, 5.923923, 0.377298], [6.070733, 3.825361, 1.087122], [4.496137, 1.727732, 1.781494], [6.059757, -0.395588, 2.462286], [4.468438, 4.502483, 3.216657], [6.083355, 2.463408, 3.939408], [4.508442, 0.317261, 4.49846], [4.360835, -1.241833, 15.002892], [4.68337, 3.258044, 13.795628], [3.111548, 1.020943, 13.587236], [4.893754, -1.103132, 12.586279], [3.220972, 3.804851, 11.796382], [4.791638, 1.660876, 11.243455], [3.254181, -0.393025, 10.560511], [4.835739, 4.460254, 9.730591], [3.219591, 2.422249, 9.054339], [4.788273, 0.283798, 8.496076], [3.351605, 5.216572, 7.71673], [4.686574, 3.069428, 6.715778], [3.084139, 0.891406, 6.491404], [5.916902, 5.216827, 5.264366], [9.256563, 3.569243, 15.823856], [7.691484, 1.41278, 16.318242], [9.197375, -0.624876, 17.077992], [7.651848, 4.285622, 17.8334], [9.231128, 2.15014, 18.506673], [7.657586, 0.061254, 19.200365], [9.220962, -2.042632, 19.915434], [7.647027, 5.927678, 0.386111], [9.221282, 3.821449, 1.110873], [7.647559, 1.725736, 1.794972], [9.219275, -0.382435, 2.48811], [7.622712, 4.502547, 3.234683], [9.235553, 2.452195, 3.990189], [7.637999, 0.312436, 4.49579], [7.508454, -1.236389, 14.997236], [7.838549, 3.258632, 13.795957], [6.264091, 1.028884, 13.593458], [8.044139, -1.107026, 12.563801], [6.375743, 3.795969, 11.787596], [7.947417, 1.661007, 11.227778], [6.397002, -0.394196, 10.554897], [7.992193, 4.447863, 9.70337], [6.380742, 2.402869, 9.036653], [7.924491, 0.278016, 8.505542], [6.506358, 5.201222, 7.706361], [7.777491, 3.170771, 6.268195], [6.218397, 0.861907, 6.498556], [9.077194, 5.240208, 5.26176]]}}, {"cell": "Σ5(210) tilt boundary with one Pd", "site": "in place of one Mo, 0.2 Å from site 4, 12 neighbours at 2.54–3.25 Å and the next at 3.89", "energy_from_the_grain_eV": -1.49, "k_mesh": [4, 5, 2], "energy_eV": -419278.0484627629, "stress_GPa": [[2.2457, -0.0034, 0.325], [-0.0034, 2.9784, 0.0661], [0.325, 0.0661, -0.3854]], "total_site_moment_bohr_magnetons": 0.0, "start_made_by": "relaxation in the learned potential PET-OMat", "start_angstrom": {"symbols": ["Mo", "Mo", "Mo", "Mo", "Mo", "Mo", "Mo", "Mo", "Mo", "Mo", "Mo", "Mo", "Mo", "Mo", "Mo", "Mo", "Mo", "Mo", "Mo", "Mo", "Mo", "Mo", "Mo", "Mo", "Pd", "Mo", "Mo", "Mo", "Mo", "Mo", "Mo", "Mo", "Mo", "Mo", "Mo", "Mo", "Mo", "Mo", "Mo", "Mo", "Mo", "Mo", "Mo", "Mo", "Mo", "Mo", "Mo", "Mo", "Mo", "Mo", "Mo", "Mo", "Mo", "Mo", "Mo", "Mo", "Mo", "Mo", "Mo", "Mo", "Mo", "Mo", "Mo", "Mo", "Mo", "Mo", "Mo", "Mo", "Mo", "Mo", "Mo", "Mo", "Mo", "Mo", "Mo", "Mo", "Mo", "Mo", "Mo", "Mo", "Mo", "Mo", "Mo", "Mo"], "cell": [[9.4533, 0.0, 0.0], [0.0, 7.046074, 0.0], [0.0, -3.053299, 20.233088]], "positions": [[2.990456, 3.577235, 15.822158], [1.433593, 1.422279, 16.31809], [2.975172, -0.622328, 17.08972], [1.414041, 4.285986, 17.832715], [2.996133, 2.155685, 18.498089], [1.421608, 0.062111, 19.197223], [2.993285, -2.044152, 19.916523], [1.416913, 5.923545, 0.37709], [2.996668, 3.826908, 1.085398], [1.421205, 1.726619, 1.785356], [2.988266, -0.395573, 2.459128], [1.394729, 4.512307, 3.229233], [3.008352, 2.468506, 3.938134], [1.412826, 0.300777, 4.492955], [1.338711, -1.217624, 15.023298], [1.478304, 3.297128, 13.799694], [9.360389, 1.045209, 13.562051], [1.577254, -1.077929, 12.588258], [9.414081, 3.809985, 11.788786], [1.517549, 1.683315, 11.234357], [9.420614, -0.374172, 10.551382], [1.564241, 4.472594, 9.775542], [9.402857, 2.470783, 9.007279], [1.544015, 0.327691, 8.51533], [0.005617, 5.183385, 7.769347], [1.486521, 3.012005, 6.264241], [9.358093, 0.784098, 6.492685], [2.956968, 5.176666, 5.265862], [6.141139, 3.577235, 15.822158], [4.584473, 1.422434, 16.318932], [6.127661, -0.622328, 17.08972], [4.565924, 4.287531, 17.83071], [6.148819, 2.155685, 18.498089], [4.573267, 0.064834, 19.196924], [6.14355, -2.044152, 19.916523], [4.568417, 5.926245, 0.369876], [6.149867, 3.826908, 1.085398], [4.572476, 1.729009, 1.779283], [6.143583, -0.395573, 2.459128], [4.551416, 4.514319, 3.192438], [6.160595, 2.468506, 3.938134], [4.565797, 0.329156, 4.484871], [4.490073, -1.218725, 15.026495], [4.631443, 3.286252, 13.802745], [3.057617, 1.047601, 13.594725], [4.732267, -1.079052, 12.586511], [3.11788, 3.808495, 11.800989], [4.676207, 1.680759, 11.233454], [3.120165, -0.37149, 10.560279], [4.693964, 4.488738, 9.732042], [3.100961, 2.439186, 9.040719], [4.687431, 0.277439, 8.496121], [3.113602, 5.191479, 7.735168], [4.633739, 3.073887, 6.801426], [3.052486, 0.784698, 6.489162], [6.023179, 5.176666, 5.265862], [9.292447, 3.576248, 15.825009], [7.735354, 1.422279, 16.31809], [9.278066, -0.62224, 17.090504], [7.717808, 4.285986, 17.832715], [9.299126, 2.152793, 18.499945], [7.724927, 0.062111, 19.197223], [9.295067, -2.046771, 19.913139], [7.719922, 5.923545, 0.37709], [9.299917, 3.823988, 1.091435], [7.723748, 1.726619, 1.785356], [9.292574, -0.400861, 2.466058], [7.708104, 4.512307, 3.229233], [9.311123, 2.45636, 3.933017], [7.718769, 0.300777, 4.492955], [7.641436, -1.217624, 15.023298], [7.784582, 3.297128, 13.799694], [6.209862, 1.047601, 13.594725], [7.887281, -1.077929, 12.588258], [6.256983, 3.808495, 11.800989], [7.834866, 1.683315, 11.234357], [6.267764, -0.37149, 10.560279], [7.823688, 4.472594, 9.775542], [6.251454, 2.439186, 9.040719], [7.830848, 0.327691, 8.51533], [6.350933, 5.191479, 7.735168], [7.780958, 3.012005, 6.264241], [6.210401, 0.784698, 6.489162], [9.216723, 5.185415, 5.25627]]}, "relaxed_by_dft_angstrom": {"symbols": ["Mo", "Mo", "Mo", "Mo", "Mo", "Mo", "Mo", "Mo", "Mo", "Mo", "Mo", "Mo", "Mo", "Mo", "Mo", "Mo", "Mo", "Mo", "Mo", "Mo", "Mo", "Mo", "Mo", "Mo", "Pd", "Mo", "Mo", "Mo", "Mo", "Mo", "Mo", "Mo", "Mo", "Mo", "Mo", "Mo", "Mo", "Mo", "Mo", "Mo", "Mo", "Mo", "Mo", "Mo", "Mo", "Mo", "Mo", "Mo", "Mo", "Mo", "Mo", "Mo", "Mo", "Mo", "Mo", "Mo", "Mo", "Mo", "Mo", "Mo", "Mo", "Mo", "Mo", "Mo", "Mo", "Mo", "Mo", "Mo", "Mo", "Mo", "Mo", "Mo", "Mo", "Mo", "Mo", "Mo", "Mo", "Mo", "Mo", "Mo", "Mo", "Mo", "Mo", "Mo"], "cell": [[9.4533, 0.0, 0.0], [0.0, 7.046074, 0.0], [0.0, -3.053299, 20.233088]], "positions": [[2.970243, 3.555334, 15.825344], [1.415756, 1.404912, 16.317517], [2.925947, -0.641264, 17.088357], [1.382504, 4.271018, 17.835913], [2.968948, 2.136702, 18.498478], [1.397492, 0.044762, 19.194496], [2.967419, -2.060823, 19.91062], [1.392588, 5.907721, 0.377756], [2.971306, 3.807129, 1.088959], [1.394836, 1.703175, 1.78184], [2.972934, -0.406474, 2.458551], [1.37842, 4.489311, 3.222138], [2.978215, 2.426104, 3.933557], [1.405273, 0.269272, 4.507078], [1.229425, -1.23192, 15.013405], [1.507784, 3.289204, 13.802937], [9.384415, 1.04014, 13.533306], [1.657672, -1.061663, 12.575709], [9.456558, 3.842864, 11.794563], [1.566534, 1.705957, 11.219028], [9.477123, -0.356017, 10.537477], [1.620512, 4.490836, 9.758661], [9.447297, 2.503258, 9.021022], [1.555938, 0.317373, 8.487798], [-0.019165, 5.185497, 7.762146], [1.48243, 3.062938, 6.203771], [9.368655, 0.897183, 6.497069], [2.934801, 5.168295, 5.235505], [6.121914, 3.564453, 15.821606], [4.562343, 1.406982, 16.313296], [6.078053, -0.63881, 17.088222], [4.533916, 4.271223, 17.836296], [6.121598, 2.13918, 18.495728], [4.549355, 0.049743, 19.192388], [6.114007, -2.06375, 19.91462], [4.54487, 5.905577, 0.378759], [6.119532, 3.805646, 1.08595], [4.550682, 1.708929, 1.778953], [6.123844, -0.414793, 2.470648], [4.546376, 4.485745, 3.210174], [6.13673, 2.42604, 3.938182], [4.555296, 0.296592, 4.499221], [4.381682, -1.230659, 15.026916], [4.653435, 3.270535, 13.811683], [3.080357, 1.047932, 13.59243], [4.81897, -1.062912, 12.596784], [3.159818, 3.839715, 11.808416], [4.723774, 1.698719, 11.243838], [3.172037, -0.343844, 10.565256], [4.748011, 4.514995, 9.754417], [3.139951, 2.471278, 9.037922], [4.722589, 0.30153, 8.508737], [3.23336, 5.239404, 7.747915], [4.650634, 3.114445, 6.816812], [3.056385, 0.854652, 6.506243], [6.009514, 5.169647, 5.284972], [9.275947, 3.554436, 15.828921], [7.713802, 1.408475, 16.318121], [9.231927, -0.637188, 17.091133], [7.686016, 4.271338, 17.835747], [9.270741, 2.136423, 18.503429], [7.698203, 0.045899, 19.19761], [9.266315, -2.063288, 19.905242], [7.693096, 5.906759, 0.382006], [9.271283, 3.802574, 1.089394], [7.697928, 1.702597, 1.787385], [9.273565, -0.410306, 2.457661], [7.705672, 4.486903, 3.235169], [9.287977, 2.423252, 3.918989], [7.717522, 0.255638, 4.510297], [7.548523, -1.224473, 15.020105], [7.808124, 3.293966, 13.81124], [6.229579, 1.053471, 13.615457], [7.968038, -1.065299, 12.578654], [6.300501, 3.835543, 11.814905], [7.887398, 1.709268, 11.240241], [6.317659, -0.341122, 10.573397], [7.874418, 4.494095, 9.792021], [6.286609, 2.469008, 9.046868], [7.861465, 0.354465, 8.517055], [6.403381, 5.23279, 7.756388], [7.750693, 3.068899, 6.192383], [6.208925, 0.821872, 6.502196], [9.244994, 5.199472, 5.226208]]}}, {"cell": "Σ5(210) tilt boundary with one Pd", "site": "in place of one Mo, 0.2 Å from site 3, 12 neighbours at 2.55–3.31 Å and the next at 3.83", "energy_from_the_grain_eV": -1.438, "k_mesh": [4, 5, 2], "energy_eV": -419277.99929207616, "stress_GPa": [[2.2, 0.0609, 0.2402], [0.0609, 3.1149, 0.4423], [0.2402, 0.4423, 0.0891]], "total_site_moment_bohr_magnetons": 0.0, "start_made_by": "relaxation in the learned potential PET-OMat", "start_angstrom": {"symbols": ["Mo", "Mo", "Mo", "Mo", "Mo", "Mo", "Mo", "Mo", "Mo", "Mo", "Mo", "Mo", "Mo", "Mo", "Mo", "Mo", "Mo", "Mo", "Mo", "Mo", "Mo", "Mo", "Mo", "Mo", "Mo", "Mo", "Mo", "Mo", "Mo", "Mo", "Mo", "Mo", "Mo", "Mo", "Mo", "Mo", "Mo", "Mo", "Mo", "Mo", "Mo", "Mo", "Mo", "Mo", "Mo", "Mo", "Mo", "Mo", "Mo", "Mo", "Mo", "Mo", "Mo", "Mo", "Mo", "Pd", "Mo", "Mo", "Mo", "Mo", "Mo", "Mo", "Mo", "Mo", "Mo", "Mo", "Mo", "Mo", "Mo", "Mo", "Mo", "Mo", "Mo", "Mo", "Mo", "Mo", "Mo", "Mo", "Mo", "Mo", "Mo", "Mo", "Mo", "Mo"], "cell": [[9.4533, 0.0, 0.0], [0.0, 7.046074, 0.0], [0.0, -3.053299, 20.233088]], "positions": [[2.973781, 3.597567, 15.809214], [1.41592, 1.444598, 16.315697], [2.947895, -0.59168, 17.076852], [1.393289, 4.315653, 17.822676], [2.978076, 2.189825, 18.493311], [1.404229, 0.098152, 19.188167], [2.974397, -2.003063, 19.907008], [1.399118, 5.970107, 0.374204], [2.970713, 3.866823, 1.075054], [1.40464, 1.774049, 1.785965], [2.97059, -0.346773, 2.45648], [1.380181, 4.560711, 3.225915], [2.996195, 2.535, 3.951472], [1.40359, 0.359013, 4.482278], [1.285361, -1.219919, 15.016278], [1.488199, 3.260725, 13.790044], [9.375104, 1.010126, 13.586147], [1.638784, -1.12987, 12.581338], [9.444443, 3.756776, 11.781439], [1.554733, 1.626645, 11.235801], [9.457206, -0.432267, 10.551267], [1.576755, 4.424768, 9.731935], [9.432318, 2.364163, 9.041494], [1.564272, 0.244343, 8.491115], [0.083827, 5.126968, 7.698494], [1.494526, 3.012609, 6.649184], [9.361252, 0.754767, 6.482382], [2.925179, 5.222295, 5.248726], [6.12436, 3.597566, 15.80705], [4.567077, 1.44438, 16.319067], [6.099364, -0.592696, 17.076292], [4.544522, 4.318892, 17.820702], [6.128809, 2.191867, 18.493663], [4.555819, 0.099343, 19.193152], [6.124181, -2.004056, 19.915081], [4.549503, 5.973623, 0.365749], [6.130125, 3.87193, 1.082325], [4.558985, 1.777575, 1.786981], [6.123961, -0.35088, 2.46472], [4.515577, 4.555545, 3.165726], [6.146896, 2.566578, 3.965884], [4.557042, 0.388858, 4.46532], [4.434701, -1.218754, 15.014685], [4.638555, 3.258074, 13.792545], [3.073064, 1.0106, 13.589925], [4.790965, -1.131795, 12.576292], [3.140437, 3.757932, 11.782432], [4.706519, 1.627311, 11.23383], [3.155774, -0.43022, 10.55528], [4.737083, 4.427715, 9.717097], [3.129791, 2.364811, 9.043788], [4.714946, 0.228369, 8.494179], [3.178821, 5.130309, 7.713744], [4.657876, 2.972626, 6.715052], [3.076072, 0.758789, 6.482284], [6.0566, 5.194463, 5.233088], [9.275049, 3.597811, 15.808938], [7.717904, 1.444395, 16.31848], [9.25068, -0.591651, 17.075818], [7.69509, 4.319505, 17.819737], [9.280165, 2.189834, 18.492563], [7.705475, 0.099684, 19.192124], [9.274602, -2.002894, 19.906223], [7.700899, 5.974815, 0.362369], [9.29215, 3.866723, 1.073397], [7.702691, 1.778854, 1.784123], [9.278214, -0.34648, 2.45461], [7.700755, 4.558492, 3.153251], [9.30333, 2.537217, 3.951118], [7.707968, 0.401454, 4.46262], [7.586227, -1.218786, 15.012936], [7.792041, 3.258714, 13.791783], [6.22415, 1.012864, 13.595148], [7.943222, -1.132037, 12.573818], [6.293254, 3.755752, 11.785241], [7.857625, 1.626971, 11.231508], [6.307074, -0.434235, 10.556992], [7.872377, 4.425769, 9.711573], [6.281602, 2.356439, 9.049766], [7.86394, 0.222124, 8.491141], [6.345839, 5.145937, 7.747363], [7.787578, 2.972016, 6.712639], [6.213862, 0.755943, 6.479439], [9.115397, 5.218337, 5.247156]]}, "relaxed_by_dft_angstrom": {"symbols": ["Mo", "Mo", "Mo", "Mo", "Mo", "Mo", "Mo", "Mo", "Mo", "Mo", "Mo", "Mo", "Mo", "Mo", "Mo", "Mo", "Mo", "Mo", "Mo", "Mo", "Mo", "Mo", "Mo", "Mo", "Mo", "Mo", "Mo", "Mo", "Mo", "Mo", "Mo", "Mo", "Mo", "Mo", "Mo", "Mo", "Mo", "Mo", "Mo", "Mo", "Mo", "Mo", "Mo", "Mo", "Mo", "Mo", "Mo", "Mo", "Mo", "Mo", "Mo", "Mo", "Mo", "Mo", "Mo", "Pd", "Mo", "Mo", "Mo", "Mo", "Mo", "Mo", "Mo", "Mo", "Mo", "Mo", "Mo", "Mo", "Mo", "Mo", "Mo", "Mo", "Mo", "Mo", "Mo", "Mo", "Mo", "Mo", "Mo", "Mo", "Mo", "Mo", "Mo", "Mo"], "cell": [[9.4533, 0.0, 0.0], [0.0, 7.046074, 0.0], [0.0, -3.053299, 20.233088]], "positions": [[2.956824, 3.590961, 15.814025], [1.39637, 1.435237, 16.314533], [2.914391, -0.600637, 17.078583], [1.365285, 4.304862, 17.825545], [2.951975, 2.176517, 18.497053], [1.380116, 0.084084, 19.188311], [2.9474, -2.019106, 19.90747], [1.374703, 5.957323, 0.369524], [2.947755, 3.848358, 1.078774], [1.380842, 1.753466, 1.78382], [2.953727, -0.364857, 2.466579], [1.362448, 4.544952, 3.204791], [2.976221, 2.518941, 3.961841], [1.386591, 0.342805, 4.482345], [1.23099, -1.228827, 15.00867], [1.502679, 3.256708, 13.786482], [9.390258, 1.012813, 13.575259], [1.69641, -1.117319, 12.574749], [9.484236, 3.778559, 11.77798], [1.59266, 1.643944, 11.232658], [9.498602, -0.413252, 10.54076], [1.615506, 4.44308, 9.723341], [9.472526, 2.383419, 9.032827], [1.594382, 0.261545, 8.483953], [0.120933, 5.146734, 7.6684], [1.518094, 3.021103, 6.633605], [9.369774, 0.785919, 6.485499], [2.819237, 5.218727, 5.249892], [6.108035, 3.589717, 15.809519], [4.544948, 1.435368, 16.318136], [6.06443, -0.601523, 17.072204], [4.5153, 4.305733, 17.825771], [6.100057, 2.179123, 18.492412], [4.530028, 0.082346, 19.196797], [6.097692, -2.017308, 19.916782], [4.523792, 5.954317, 0.374273], [6.103487, 3.858645, 1.081931], [4.534501, 1.748702, 1.800516], [6.104348, -0.373674, 2.475776], [4.495172, 4.524008, 3.191424], [6.122598, 2.534737, 3.947858], [4.562325, 0.314115, 4.49894], [4.37523, -1.22689, 15.013038], [4.650622, 3.255797, 13.795781], [3.086108, 1.018869, 13.588938], [4.850715, -1.114779, 12.585588], [3.176214, 3.779485, 11.781561], [4.745895, 1.643465, 11.238212], [3.196596, -0.40552, 10.553523], [4.780412, 4.449914, 9.722186], [3.167696, 2.38606, 9.038205], [4.748534, 0.253272, 8.492862], [3.232199, 5.162432, 7.712524], [4.682134, 3.022823, 6.73171], [3.091482, 0.817236, 6.474253], [6.131581, 5.156813, 5.216194], [9.25873, 3.591182, 15.81094], [7.697157, 1.435057, 16.31727], [9.216614, -0.599734, 17.07028], [7.665665, 4.308519, 17.820939], [9.253773, 2.176109, 18.491977], [7.678598, 0.085313, 19.190423], [9.24958, -2.014182, 19.899184], [7.672873, 5.959727, 0.35995], [9.262545, 3.850893, 1.071598], [7.675216, 1.756664, 1.781491], [9.257202, -0.357498, 2.450608], [7.685482, 4.53173, 3.13667], [9.284335, 2.520544, 3.949773], [7.702819, 0.360081, 4.471285], [7.532428, -1.228927, 15.007481], [7.80843, 3.249797, 13.792884], [6.237625, 1.020608, 13.616353], [8.003903, -1.119851, 12.573512], [6.33014, 3.774313, 11.787527], [7.900084, 1.640293, 11.231569], [6.349354, -0.408546, 10.569592], [7.909011, 4.443378, 9.710187], [6.316728, 2.384502, 9.057289], [7.882913, 0.235372, 8.490101], [6.357527, 5.186442, 7.759481], [7.824736, 3.024059, 6.746365], [6.221498, 0.866918, 6.473383], [9.123128, 5.202327, 5.225449]]}}], "run_times": ["r²SCAN equation of state in the DFT code (1 atoms): 13 s on 16 vCPUs (Intel Xeon).", "vibrations with the learned potential PET-OMat (128 atoms): 84 s on 16 vCPUs (AMD EPYC).", "search for sites, and vibrations, with the learned potential PET-OMat, 4 runs (84 to 128 atoms): 142 to 210 s each on 16 vCPUs (AMD EPYC, Intel Xeon).", "r²SCAN relaxation, 10 runs (84 to 128 atoms): 46 to 1,090 s each on 16 vCPUs (AMD EPYC, Intel Xeon).", "search for the boundary's structure with the learned potential PET-OMat, 3 runs (84 to 108 atoms): 34 to 50 s each on 16 vCPUs (AMD EPYC).", "r²SCAN relaxation, 5 runs (96 to 97 atoms): 144 to 383 s each on 60 vCPUs (AMD EPYC)."]}